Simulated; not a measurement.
{"material": "Li in Ag at 500 K", "family": "solutes at the grain boundaries of a chip's metals", "design": {"metal": "Ag", "solute": "Li", "kelvin": 500}, "subject": "A solute's segregation to high-angle grain boundaries of a metal", "method": "The DFT code: r²SCAN with PAW at 420 eV and Gaussian smearing of 0.2 eV, extrapolated to none, with spin where the host is Ni, and a starting spin on solutes that may keep one. One solute lies in a cube of 108 atoms, or at one of three high-angle boundaries in a periodic bicrystal of 88 to 100. The learned potential PET-OMat (or PET-MAD, for O and F in Ni) picks up to four sites at each, and DFT relaxes them. The boundaries' widths, the harmonic vibrations and the thermal expansion come from such a potential. White and Coghlan's isotherm combines the sites. Each energy is corrected, from DFT's stress, for the strain that the cell would release if the grain could swell or the boundary widen. The boundary's stiffness is the potential's.", "check_against_measurements": {"summary": "Fourteen pairs, eleven in Cu or Ni and one each in Al, Pt and Nb, were compared with tracer diffusion, Auger spectra, microanalysis and boundary energies (among them Divinski and co-workers' on Ag, Bi, Ge and Ni in Cu), whose methods can differ by 0.3 eV, and by 0.9 for Fe in Cu. The change between two solutes, which was tested only in Cu and Ni, was 0.28 eV off, against 0.46 for predicting no change (in Cu alone, 0.27 against 0.34), with 17 of 18 large changes in the right direction, and our values were on average 0.2 eV too strong, and up to 0.5, or 0.7 for Co in Nb, a metal that isn't offered because one of our boundaries in it is unsound. The measured values were about 0.6 of ours, so the error grows with the strength, and none stronger than −1.1 eV was checked outside Fe. In Fe, which isn't offered, ten pairs did worse than predicting no change (0.55 against 0.35). Six more pairs, whose measurements are probably only bounds, came out 0.2 to 0.7 eV stronger than those, and nothing checks a solute in Ag, the deepest site or the added volume. The clean boundaries' energies, which the reports print, failed a check against hot metals (0.92 J/m² in Cu, against 0.63).", "properties": {"free energy of segregation to the boundaries": {"bar": "missed, with an error in a change of 0.28 eV on the fourteen pairs that we picked after seeing the measurements and before calculating, which is just at the bar and beats the 0.46 of predicting no change, and of 0.47 eV, with 12 of 18 large changes in the right direction, under the rules as first written, where predicting no change gives 0.39", "least_change_taken_as_resolved": "0.55 eV"}}, "failed": {"a clean boundary's energy": "an error in a change of 0.60 in the logarithm, against a bar of 0.30 and 0.50 for predicting no change"}}, "limits": "Three ordered boundaries stand for a polycrystal's. The sites fill independently, so solutes neither attract nor repel one another, beyond their own images 7 to 10 Å away. Whether the solute would dissolve or precipitate isn't tested. A site is set aside if the boundary rebuilds around it and stays so without the solute. In the small cell one grain can slide about 1 Å towards a solute. Such sites are kept, and their number is rough. A solute with no preference comes out near −0.05 eV, since the sites that are counted can make several monolayers. A solute with spin starts from one state in each cell, and no lower one is sought. In test cells of non-magnetic metals, of which only Cu's had a grain boundary, other starts lowered none by more than 0.13 eV, except Co in Au (0.7 eV).", "values": [{"property": "volume that one dissolved atom adds", "value": -2.416, "unit": "Å³"}, {"property": "free energy of segregation to the boundaries", "value": -0.074, "unit": "eV"}, {"property": "segregation energy at the deepest site that was calculated", "value": -0.082, "unit": "eV"}], "free_energy_of_segregation_eV_by_kelvin": {"400": -0.069, "500": -0.074, "600": -0.08, "700": -0.087, "800": -0.095, "900": -0.104}, "report": "Ag is fcc here, with a = 4.105 Å and a bulk modulus of 102 GPa.\nIn the grain, Li (in place of one Ag, 12 neighbours at 2.88 Å and the next at 4.09) changes the volume by -2.42 Å³, or -14% of one Ag atom's. The learned potential PET-OMat relaxed that cell, and r²SCAN's forces on it were too small to ask for a further step.\nThe energy to move one Li from the grain to each site, without vibrations, so that a negative one attracts it. The learned potential PET-OMat picked and first relaxed these sites, and r²SCAN in the DFT code relaxed them further wherever its forces asked for that. A site's number names a place in that clean boundary, and is the same for every solute in this metal. Its count can take in other sites that are nearly alike.\n  Σ5(210) tilt, clean 0.58 J/m² at 0 K:\n    -0.08 eV, counted as 5.3 sites/nm² (interstitial, 11 neighbours at 2.48–3.37 Å and the next at 4.06)\n    -0.06 eV, counted as 10.6 sites/nm² (in place of one Ag, 0.0 Å from site 1, with like sites only 2.62 Å apart, 10 neighbours at 2.51–3.14 Å and the next at 3.89)\n    -0.05 eV, counted as 10.6 sites/nm² (in place of one Ag, 0.1 Å from site 2, 11 neighbours at 2.77–3.05 Å and the next at 3.75)\n  Σ9(221) tilt, clean 0.45 J/m² at 0 K:\n    -0.08 eV, counted as 7.9 sites/nm² (in place of one Ag, 0.1 Å from site 3, with like sites only 2.90 Å apart, 10 neighbours at 2.68–2.94 Å and the next at 3.47)\n    -0.04 eV, counted as 11.9 sites/nm² (in place of one Ag, 0.0 Å from site 10, with like sites only 2.90 Å apart, 12 neighbours at 2.77–2.94 Å and the next at 4.04)\n    +0.00 eV, counted as 4.0 sites/nm² (in place of one Ag, 0.0 Å from site 9, with like sites only 2.90 Å apart, 12 neighbours at 2.84–2.96 Å and the next at 4.00)\n    +0.24 eV, counted as 7.9 sites/nm² (interstitial, with like sites only 2.89 Å apart, 8 neighbours at 2.39–2.65 Å and the next at 3.56)\n  Σ5(100) twist, clean 0.47 J/m² at 0 K:\n    -0.03 eV, counted as 19.0 sites/nm² (in place of one Ag, 0.0 Å from site 1, with like sites only 2.71 Å apart, 10 neighbours at 2.63–3.05 Å and the next at 3.64)\n    -0.02 eV, counted as 23.7 sites/nm² (in place of one Ag, 0.0 Å from site 4, 12 neighbours at 2.83–2.93 Å and the next at 4.04)\n    +0.04 eV, counted as 4.7 sites/nm² (in place of one Ag, 0.0 Å from site 2, 12 neighbours at 3.00–3.02 Å and the next at 4.01)\n    +0.37 eV, counted as 9.5 sites/nm² (interstitial, 10 neighbours at 2.45–3.11 Å and the next at 4.23)\nTo the three boundaries together, at 500 K and a quarter of a monolayer, the free energy of segregation is -0.07 eV. It would be -0.09 without the vibrations and thermal expansion, which are the learned potential's, on the structures that it relaxed.", "cells": [{"cell": "clean grain", "dft_version": "0.2.0", "k_mesh": [6, 6, 6], "energy_eV": -821225.5032094361, "stress_GPa": [[0.0319, -0.0, 0.0], [-0.0, 0.0319, -0.0], [0.0, -0.0, 0.0319]], "total_site_moment_bohr_magnetons": 0.0, "start_made_by": "the ideal lattice", "start_angstrom": {"symbols": ["Ag", "Ag", "Ag", "Ag", "Ag", "Ag", "Ag", "Ag", "Ag", "Ag", "Ag", "Ag", "Ag", "Ag", "Ag", "Ag", "Ag", "Ag", "Ag", "Ag", "Ag", "Ag", "Ag", "Ag", "Ag", "Ag", "Ag", "Ag", "Ag", "Ag", "Ag", "Ag", "Ag", "Ag", "Ag", "Ag", "Ag", "Ag", "Ag", "Ag", "Ag", "Ag", "Ag", "Ag", "Ag", "Ag", "Ag", "Ag", "Ag", "Ag", "Ag", "Ag", "Ag", "Ag", "Ag", "Ag", "Ag", "Ag", "Ag", "Ag", "Ag", "Ag", "Ag", "Ag", "Ag", "Ag", "Ag", "Ag", "Ag", "Ag", "Ag", "Ag", "Ag", "Ag", "Ag", "Ag", "Ag", "Ag", "Ag", "Ag", "Ag", "Ag", "Ag", "Ag", "Ag", "Ag", "Ag", "Ag", "Ag", "Ag", "Ag", "Ag", "Ag", "Ag", "Ag", "Ag", "Ag", "Ag", "Ag", "Ag", "Ag", "Ag", "Ag", "Ag", "Ag", "Ag", "Ag", "Ag"], "cell": [[12.3144, 0.0, 0.0], [0.0, 12.3144, 0.0], [0.0, 0.0, 12.3144]], "positions": [[0.0, 0.0, 0.0], [0.0, 2.0524, 2.0524], [2.0524, 0.0, 2.0524], [2.0524, 2.0524, 0.0], [0.0, 0.0, 4.1048], [0.0, 2.0524, 6.1572], [2.0524, 0.0, 6.1572], [2.0524, 2.0524, 4.1048], [0.0, 0.0, 8.2096], [0.0, 2.0524, 10.262], [2.0524, 0.0, 10.262], [2.0524, 2.0524, 8.2096], [0.0, 4.1048, 0.0], [0.0, 6.1572, 2.0524], [2.0524, 4.1048, 2.0524], [2.0524, 6.1572, 0.0], [0.0, 4.1048, 4.1048], [0.0, 6.1572, 6.1572], [2.0524, 4.1048, 6.1572], [2.0524, 6.1572, 4.1048], [0.0, 4.1048, 8.2096], [0.0, 6.1572, 10.262], [2.0524, 4.1048, 10.262], [2.0524, 6.1572, 8.2096], [0.0, 8.2096, 0.0], [0.0, 10.262, 2.0524], [2.0524, 8.2096, 2.0524], [2.0524, 10.262, 0.0], [0.0, 8.2096, 4.1048], [0.0, 10.262, 6.1572], [2.0524, 8.2096, 6.1572], [2.0524, 10.262, 4.1048], [0.0, 8.2096, 8.2096], [0.0, 10.262, 10.262], [2.0524, 8.2096, 10.262], [2.0524, 10.262, 8.2096], [4.1048, 0.0, 0.0], [4.1048, 2.0524, 2.0524], [6.1572, 0.0, 2.0524], [6.1572, 2.0524, 0.0], [4.1048, 0.0, 4.1048], [4.1048, 2.0524, 6.1572], [6.1572, 0.0, 6.1572], [6.1572, 2.0524, 4.1048], [4.1048, 0.0, 8.2096], [4.1048, 2.0524, 10.262], [6.1572, 0.0, 10.262], [6.1572, 2.0524, 8.2096], [4.1048, 4.1048, 0.0], [4.1048, 6.1572, 2.0524], [6.1572, 4.1048, 2.0524], [6.1572, 6.1572, 0.0], [4.1048, 4.1048, 4.1048], [4.1048, 6.1572, 6.1572], [6.1572, 4.1048, 6.1572], [6.1572, 6.1572, 4.1048], [4.1048, 4.1048, 8.2096], [4.1048, 6.1572, 10.262], [6.1572, 4.1048, 10.262], [6.1572, 6.1572, 8.2096], [4.1048, 8.2096, 0.0], [4.1048, 10.262, 2.0524], [6.1572, 8.2096, 2.0524], [6.1572, 10.262, 0.0], [4.1048, 8.2096, 4.1048], [4.1048, 10.262, 6.1572], [6.1572, 8.2096, 6.1572], [6.1572, 10.262, 4.1048], [4.1048, 8.2096, 8.2096], [4.1048, 10.262, 10.262], [6.1572, 8.2096, 10.262], [6.1572, 10.262, 8.2096], [8.2096, 0.0, 0.0], [8.2096, 2.0524, 2.0524], [10.262, 0.0, 2.0524], [10.262, 2.0524, 0.0], [8.2096, 0.0, 4.1048], [8.2096, 2.0524, 6.1572], [10.262, 0.0, 6.1572], [10.262, 2.0524, 4.1048], [8.2096, 0.0, 8.2096], [8.2096, 2.0524, 10.262], [10.262, 0.0, 10.262], [10.262, 2.0524, 8.2096], [8.2096, 4.1048, 0.0], [8.2096, 6.1572, 2.0524], [10.262, 4.1048, 2.0524], [10.262, 6.1572, 0.0], [8.2096, 4.1048, 4.1048], [8.2096, 6.1572, 6.1572], [10.262, 4.1048, 6.1572], [10.262, 6.1572, 4.1048], [8.2096, 4.1048, 8.2096], [8.2096, 6.1572, 10.262], [10.262, 4.1048, 10.262], [10.262, 6.1572, 8.2096], [8.2096, 8.2096, 0.0], [8.2096, 10.262, 2.0524], [10.262, 8.2096, 2.0524], [10.262, 10.262, 0.0], [8.2096, 8.2096, 4.1048], [8.2096, 10.262, 6.1572], [10.262, 8.2096, 6.1572], [10.262, 10.262, 4.1048], [8.2096, 8.2096, 8.2096], [8.2096, 10.262, 10.262], [10.262, 8.2096, 10.262], [10.262, 10.262, 8.2096]]}, "relaxed_by_dft_angstrom": {"symbols": ["Ag", "Ag", "Ag", "Ag", "Ag", "Ag", "Ag", "Ag", "Ag", "Ag", "Ag", "Ag", "Ag", "Ag", "Ag", "Ag", "Ag", "Ag", "Ag", "Ag", "Ag", "Ag", "Ag", "Ag", "Ag", "Ag", "Ag", "Ag", "Ag", "Ag", "Ag", "Ag", "Ag", "Ag", "Ag", "Ag", "Ag", "Ag", "Ag", "Ag", "Ag", "Ag", "Ag", "Ag", "Ag", "Ag", "Ag", "Ag", "Ag", "Ag", "Ag", "Ag", "Ag", "Ag", "Ag", "Ag", "Ag", "Ag", "Ag", "Ag", "Ag", "Ag", "Ag", "Ag", "Ag", "Ag", "Ag", "Ag", "Ag", "Ag", "Ag", "Ag", "Ag", "Ag", "Ag", "Ag", "Ag", "Ag", "Ag", "Ag", "Ag", "Ag", "Ag", "Ag", "Ag", "Ag", "Ag", "Ag", "Ag", "Ag", "Ag", "Ag", "Ag", "Ag", "Ag", "Ag", "Ag", "Ag", "Ag", "Ag", "Ag", "Ag", "Ag", "Ag", "Ag", "Ag", "Ag", "Ag"], "cell": [[12.3144, 0.0, 0.0], [0.0, 12.3144, 0.0], [0.0, 0.0, 12.3144]], "positions": [[0.0, 0.0, 0.0], [0.0, 2.0524, 2.0524], [2.0524, 0.0, 2.0524], [2.0524, 2.0524, 0.0], [0.0, 0.0, 4.1048], [0.0, 2.0524, 6.1572], [2.0524, 0.0, 6.1572], [2.0524, 2.0524, 4.1048], [0.0, 0.0, 8.2096], [0.0, 2.0524, 10.262], [2.0524, 0.0, 10.262], [2.0524, 2.0524, 8.2096], [0.0, 4.1048, 0.0], [0.0, 6.1572, 2.0524], [2.0524, 4.1048, 2.0524], [2.0524, 6.1572, 0.0], [0.0, 4.1048, 4.1048], [0.0, 6.1572, 6.1572], [2.0524, 4.1048, 6.1572], [2.0524, 6.1572, 4.1048], [0.0, 4.1048, 8.2096], [0.0, 6.1572, 10.262], [2.0524, 4.1048, 10.262], [2.0524, 6.1572, 8.2096], [0.0, 8.2096, 0.0], [0.0, 10.262, 2.0524], [2.0524, 8.2096, 2.0524], [2.0524, 10.262, 0.0], [0.0, 8.2096, 4.1048], [0.0, 10.262, 6.1572], [2.0524, 8.2096, 6.1572], [2.0524, 10.262, 4.1048], [0.0, 8.2096, 8.2096], [0.0, 10.262, 10.262], [2.0524, 8.2096, 10.262], [2.0524, 10.262, 8.2096], [4.1048, 0.0, 0.0], [4.1048, 2.0524, 2.0524], [6.1572, 0.0, 2.0524], [6.1572, 2.0524, 0.0], [4.1048, 0.0, 4.1048], [4.1048, 2.0524, 6.1572], [6.1572, 0.0, 6.1572], [6.1572, 2.0524, 4.1048], [4.1048, 0.0, 8.2096], [4.1048, 2.0524, 10.262], [6.1572, 0.0, 10.262], [6.1572, 2.0524, 8.2096], [4.1048, 4.1048, 0.0], [4.1048, 6.1572, 2.0524], [6.1572, 4.1048, 2.0524], [6.1572, 6.1572, 0.0], [4.1048, 4.1048, 4.1048], [4.1048, 6.1572, 6.1572], [6.1572, 4.1048, 6.1572], [6.1572, 6.1572, 4.1048], [4.1048, 4.1048, 8.2096], [4.1048, 6.1572, 10.262], [6.1572, 4.1048, 10.262], [6.1572, 6.1572, 8.2096], [4.1048, 8.2096, 0.0], [4.1048, 10.262, 2.0524], [6.1572, 8.2096, 2.0524], [6.1572, 10.262, 0.0], [4.1048, 8.2096, 4.1048], [4.1048, 10.262, 6.1572], [6.1572, 8.2096, 6.1572], [6.1572, 10.262, 4.1048], [4.1048, 8.2096, 8.2096], [4.1048, 10.262, 10.262], [6.1572, 8.2096, 10.262], [6.1572, 10.262, 8.2096], [8.2096, 0.0, 0.0], [8.2096, 2.0524, 2.0524], [10.262, 0.0, 2.0524], [10.262, 2.0524, 0.0], [8.2096, 0.0, 4.1048], [8.2096, 2.0524, 6.1572], [10.262, 0.0, 6.1572], [10.262, 2.0524, 4.1048], [8.2096, 0.0, 8.2096], [8.2096, 2.0524, 10.262], [10.262, 0.0, 10.262], [10.262, 2.0524, 8.2096], [8.2096, 4.1048, 0.0], [8.2096, 6.1572, 2.0524], [10.262, 4.1048, 2.0524], [10.262, 6.1572, 0.0], [8.2096, 4.1048, 4.1048], [8.2096, 6.1572, 6.1572], [10.262, 4.1048, 6.1572], [10.262, 6.1572, 4.1048], [8.2096, 4.1048, 8.2096], [8.2096, 6.1572, 10.262], [10.262, 4.1048, 10.262], [10.262, 6.1572, 8.2096], [8.2096, 8.2096, 0.0], [8.2096, 10.262, 2.0524], [10.262, 8.2096, 2.0524], [10.262, 10.262, 0.0], [8.2096, 8.2096, 4.1048], [8.2096, 10.262, 6.1572], [10.262, 8.2096, 6.1572], [10.262, 10.262, 4.1048], [8.2096, 8.2096, 8.2096], [8.2096, 10.262, 10.262], [10.262, 8.2096, 10.262], [10.262, 10.262, 8.2096]]}}, {"cell": "grain with one Li", "site": "in place of one Ag, 12 neighbours at 2.88 Å and the next at 4.09", "energy_from_the_grain_eV": 0.0, "k_mesh": [6, 6, 6], "energy_eV": -813827.1481689215, "stress_GPa": [[0.1641, -0.0, -0.0], [-0.0, 0.1641, -0.0], [-0.0, -0.0, 0.1641]], "total_site_moment_bohr_magnetons": 0.0, "start_made_by": "relaxation in the learned potential PET-OMat", "start_angstrom": {"symbols": ["Li", "Ag", "Ag", "Ag", "Ag", "Ag", "Ag", "Ag", "Ag", "Ag", "Ag", "Ag", "Ag", "Ag", "Ag", "Ag", "Ag", "Ag", "Ag", "Ag", "Ag", "Ag", "Ag", "Ag", "Ag", "Ag", "Ag", "Ag", "Ag", "Ag", "Ag", "Ag", "Ag", "Ag", "Ag", "Ag", "Ag", "Ag", "Ag", "Ag", "Ag", "Ag", "Ag", "Ag", "Ag", "Ag", "Ag", "Ag", "Ag", "Ag", "Ag", "Ag", "Ag", "Ag", "Ag", "Ag", "Ag", "Ag", "Ag", "Ag", "Ag", "Ag", "Ag", "Ag", "Ag", "Ag", "Ag", "Ag", "Ag", "Ag", "Ag", "Ag", "Ag", "Ag", "Ag", "Ag", "Ag", "Ag", "Ag", "Ag", "Ag", "Ag", "Ag", "Ag", "Ag", "Ag", "Ag", "Ag", "Ag", "Ag", "Ag", "Ag", "Ag", "Ag", "Ag", "Ag", "Ag", "Ag", "Ag", "Ag", "Ag", "Ag", "Ag", "Ag", "Ag", "Ag", "Ag", "Ag"], "cell": [[12.3144, 0.0, 0.0], [0.0, 12.3144, 0.0], [0.0, 0.0, 12.3144]], "positions": [[0.001141, 0.002503, 0.005775], [0.001141, 2.041777, 2.045049], [2.040416, 0.002503, 2.045049], [2.040416, 2.041777, 0.005775], [0.001141, 0.002503, 4.098462], [0.001141, 2.051205, 6.162975], [2.049843, 0.002503, 6.162975], [2.050964, 2.052326, 4.106562], [0.001141, 0.002503, 8.227488], [0.001141, 2.041777, 10.280901], [2.040416, 0.002503, 10.280901], [2.050964, 2.052326, 8.219389], [0.001141, 4.09519, 0.005775], [0.001141, 6.159703, 2.054477], [2.050964, 4.10329, 2.055598], [2.049843, 6.159703, 0.005775], [0.001141, 4.108449, 4.11172], [0.001141, 6.159703, 6.162975], [2.052849, 4.105291, 6.162975], [2.052849, 6.159703, 4.108563], [0.001141, 4.108449, 8.21423], [0.001141, 6.159703, 10.271473], [2.050964, 4.10329, 10.270353], [2.052849, 6.159703, 8.217387], [0.001141, 8.224216, 0.005775], [0.001141, 10.277629, 2.045049], [2.050964, 8.216117, 2.055598], [2.040416, 10.277629, 0.005775], [0.001141, 8.210958, 4.11172], [0.001141, 10.268201, 6.162975], [2.052849, 8.214115, 6.162975], [2.050964, 10.267081, 4.106562], [0.001141, 8.210958, 8.21423], [0.001141, 10.277629, 10.280901], [2.050964, 8.216117, 10.270353], [2.050964, 10.267081, 8.219389], [4.093829, 0.002503, 0.005775], [4.101928, 2.052326, 2.055598], [6.158341, 0.002503, 2.054477], [6.158341, 2.051205, 0.005775], [4.107087, 0.002503, 4.11172], [4.103929, 2.05421, 6.162975], [6.158341, 0.002503, 6.162975], [6.158341, 2.05421, 4.108563], [4.107087, 0.002503, 8.21423], [4.101928, 2.052326, 10.270353], [6.158341, 0.002503, 10.271473], [6.158341, 2.05421, 8.217387], [4.107087, 4.108449, 0.005775], [4.103929, 6.159703, 2.057482], [6.158341, 4.105291, 2.057482], [6.158341, 6.159703, 0.005775], [4.104007, 4.105369, 4.108641], [4.104973, 6.159703, 6.162975], [6.158341, 4.106334, 6.162975], [6.158341, 6.159703, 4.109606], [4.104007, 4.105369, 8.21731], [4.103929, 6.159703, 10.268468], [6.158341, 4.105291, 10.268468], [6.158341, 6.159703, 8.216344], [4.107087, 8.210958, 0.005775], [4.101928, 10.267081, 2.055598], [6.158341, 8.214115, 2.057482], [6.158341, 10.268201, 0.005775], [4.104007, 8.214038, 4.108641], [4.103929, 10.265196, 6.162975], [6.158341, 8.213072, 6.162975], [6.158341, 10.265196, 4.108563], [4.104007, 8.214038, 8.21731], [4.101928, 10.267081, 10.270353], [6.158341, 8.214115, 10.268468], [6.158341, 10.265196, 8.217387], [8.222854, 0.002503, 0.005775], [8.214755, 2.052326, 2.055598], [10.276267, 0.002503, 2.045049], [10.276267, 2.041777, 0.005775], [8.209596, 0.002503, 4.11172], [8.212754, 2.05421, 6.162975], [10.26684, 0.002503, 6.162975], [10.265719, 2.052326, 4.106562], [8.209596, 0.002503, 8.21423], [8.214755, 2.052326, 10.270353], [10.276267, 0.002503, 10.280901], [10.265719, 2.052326, 8.219389], [8.209596, 4.108449, 0.005775], [8.212754, 6.159703, 2.057482], [10.265719, 4.10329, 2.055598], [10.26684, 6.159703, 0.005775], [8.212676, 4.105369, 4.108641], [8.21171, 6.159703, 6.162975], [10.263834, 4.105291, 6.162975], [10.263834, 6.159703, 4.108563], [8.212676, 4.105369, 8.21731], [8.212754, 6.159703, 10.268468], [10.265719, 4.10329, 10.270353], [10.263834, 6.159703, 8.217387], [8.209596, 8.210958, 0.005775], [8.214755, 10.267081, 2.055598], [10.265719, 8.216117, 2.055598], [10.276267, 10.277629, 0.005775], [8.212676, 8.214038, 4.108641], [8.212754, 10.265196, 6.162975], [10.263834, 8.214115, 6.162975], [10.265719, 10.267081, 4.106562], [8.212676, 8.214038, 8.21731], [8.214755, 10.267081, 10.270353], [10.265719, 8.216117, 10.270353], [10.265719, 10.267081, 8.219389]]}, "relaxed_by_dft_angstrom": {"symbols": ["Li", "Ag", "Ag", "Ag", "Ag", "Ag", "Ag", "Ag", "Ag", "Ag", "Ag", "Ag", "Ag", "Ag", "Ag", "Ag", "Ag", "Ag", "Ag", "Ag", "Ag", "Ag", "Ag", "Ag", "Ag", "Ag", "Ag", "Ag", "Ag", "Ag", "Ag", "Ag", "Ag", "Ag", "Ag", "Ag", "Ag", "Ag", "Ag", "Ag", "Ag", "Ag", "Ag", "Ag", "Ag", "Ag", "Ag", "Ag", "Ag", "Ag", "Ag", "Ag", "Ag", "Ag", "Ag", "Ag", "Ag", "Ag", "Ag", "Ag", "Ag", "Ag", "Ag", "Ag", "Ag", "Ag", "Ag", "Ag", "Ag", "Ag", "Ag", "Ag", "Ag", "Ag", "Ag", "Ag", "Ag", "Ag", "Ag", "Ag", "Ag", "Ag", "Ag", "Ag", "Ag", "Ag", "Ag", "Ag", "Ag", "Ag", "Ag", "Ag", "Ag", "Ag", "Ag", "Ag", "Ag", "Ag", "Ag", "Ag", "Ag", "Ag", "Ag", "Ag", "Ag", "Ag", "Ag", "Ag"], "cell": [[12.3144, 0.0, 0.0], [0.0, 12.3144, 0.0], [0.0, 0.0, 12.3144]], "positions": [[0.001141, 0.002503, 0.005775], [0.001141, 2.041777, 2.045049], [2.040416, 0.002503, 2.045049], [2.040416, 2.041777, 0.005775], [0.001141, 0.002503, 4.098462], [0.001141, 2.051205, 6.162975], [2.049843, 0.002503, 6.162975], [2.050964, 2.052326, 4.106562], [0.001141, 0.002503, 8.227488], [0.001141, 2.041777, 10.280901], [2.040416, 0.002503, 10.280901], [2.050964, 2.052326, 8.219389], [0.001141, 4.09519, 0.005775], [0.001141, 6.159703, 2.054477], [2.050964, 4.10329, 2.055598], [2.049843, 6.159703, 0.005775], [0.001141, 4.108449, 4.11172], [0.001141, 6.159703, 6.162975], [2.052849, 4.105291, 6.162975], [2.052849, 6.159703, 4.108563], [0.001141, 4.108449, 8.21423], [0.001141, 6.159703, 10.271473], [2.050964, 4.10329, 10.270353], [2.052849, 6.159703, 8.217387], [0.001141, 8.224216, 0.005775], [0.001141, 10.277629, 2.045049], [2.050964, 8.216117, 2.055598], [2.040416, 10.277629, 0.005775], [0.001141, 8.210958, 4.11172], [0.001141, 10.268201, 6.162975], [2.052849, 8.214115, 6.162975], [2.050964, 10.267081, 4.106562], [0.001141, 8.210958, 8.21423], [0.001141, 10.277629, 10.280901], [2.050964, 8.216117, 10.270353], [2.050964, 10.267081, 8.219389], [4.093828, 0.002503, 0.005775], [4.101928, 2.052326, 2.055598], [6.158341, 0.002503, 2.054477], [6.158341, 2.051205, 0.005775], [4.107087, 0.002503, 4.11172], [4.103929, 2.05421, 6.162975], [6.158341, 0.002503, 6.162975], [6.158341, 2.05421, 4.108563], [4.107087, 0.002503, 8.21423], [4.101928, 2.052326, 10.270353], [6.158341, 0.002503, 10.271473], [6.158341, 2.05421, 8.217387], [4.107087, 4.108449, 0.005775], [4.103929, 6.159703, 2.057482], [6.158341, 4.105291, 2.057482], [6.158341, 6.159703, 0.005775], [4.104007, 4.105369, 4.108641], [4.104972, 6.159703, 6.162975], [6.158341, 4.106334, 6.162975], [6.158341, 6.159703, 4.109606], [4.104007, 4.105369, 8.21731], [4.103929, 6.159703, 10.268468], [6.158341, 4.105291, 10.268468], [6.158341, 6.159703, 8.216344], [4.107087, 8.210958, 0.005775], [4.101928, 10.267081, 2.055598], [6.158341, 8.214115, 2.057482], [6.158341, 10.268201, 0.005775], [4.104007, 8.214038, 4.108641], [4.103929, 10.265196, 6.162975], [6.158341, 8.213072, 6.162975], [6.158341, 10.265196, 4.108563], [4.104007, 8.214038, 8.21731], [4.101928, 10.267081, 10.270353], [6.158341, 8.214115, 10.268468], [6.158341, 10.265196, 8.217387], [8.222854, 0.002503, 0.005775], [8.214755, 2.052326, 2.055598], [10.276267, 0.002503, 2.045049], [10.276267, 2.041777, 0.005775], [8.209596, 0.002503, 4.11172], [8.212754, 2.05421, 6.162975], [10.26684, 0.002503, 6.162975], [10.265719, 2.052326, 4.106562], [8.209596, 0.002503, 8.21423], [8.214755, 2.052326, 10.270353], [10.276267, 0.002503, 10.280901], [10.265719, 2.052326, 8.219389], [8.209596, 4.108449, 0.005775], [8.212754, 6.159703, 2.057482], [10.265719, 4.10329, 2.055598], [10.26684, 6.159703, 0.005775], [8.212676, 4.105369, 4.108641], [8.21171, 6.159703, 6.162975], [10.263834, 4.105291, 6.162975], [10.263834, 6.159703, 4.108563], [8.212676, 4.105369, 8.21731], [8.212754, 6.159703, 10.268468], [10.265719, 4.10329, 10.270353], [10.263834, 6.159703, 8.217387], [8.209596, 8.210958, 0.005775], [8.214755, 10.267081, 2.055598], [10.265719, 8.216117, 2.055598], [10.276267, 10.277629, 0.005775], [8.212676, 8.214038, 4.108641], [8.212754, 10.265196, 6.162975], [10.263834, 8.214115, 6.162975], [10.265719, 10.267081, 4.106562], [8.212676, 8.214038, 8.21731], [8.214755, 10.267081, 10.270353], [10.265719, 8.216117, 10.270353], [10.265719, 10.267081, 8.219389]]}}, {"cell": "clean Σ5(210) tilt boundary", "dft_version": "0.2.0", "k_mesh": [4, 4, 2], "energy_eV": -669141.2362920506, "stress_GPa": [[1.3057, 0.0132, -0.051], [0.0132, 1.2014, -0.0034], [-0.051, -0.0034, -0.1308]], "total_site_moment_bohr_magnetons": 0.0, "start_made_by": "relaxation in the learned potential PET-OMat", "start_angstrom": {"symbols": ["Ag", "Ag", "Ag", "Ag", "Ag", "Ag", "Ag", "Ag", "Ag", "Ag", "Ag", "Ag", "Ag", "Ag", "Ag", "Ag", "Ag", "Ag", "Ag", "Ag", "Ag", "Ag", "Ag", "Ag", "Ag", "Ag", "Ag", "Ag", "Ag", "Ag", "Ag", "Ag", "Ag", "Ag", "Ag", "Ag", "Ag", "Ag", "Ag", "Ag", "Ag", "Ag", "Ag", "Ag", "Ag", "Ag", "Ag", "Ag", "Ag", "Ag", "Ag", "Ag", "Ag", "Ag", "Ag", "Ag", "Ag", "Ag", "Ag", "Ag", "Ag", "Ag", "Ag", "Ag", "Ag", "Ag", "Ag", "Ag", "Ag", "Ag", "Ag", "Ag", "Ag", "Ag", "Ag", "Ag", "Ag", "Ag", "Ag", "Ag", "Ag", "Ag", "Ag", "Ag", "Ag", "Ag", "Ag", "Ag"], "cell": [[8.2096, 0.0, 0.0], [0.0, 9.178612, 0.0], [-2.086607, -0.99435, 21.018016]], "positions": [[4.089024, 8.256293, 16.627989], [6.142003, 0.903099, 17.234686], [4.088238, 2.681106, 18.264628], [4.086568, -0.025591, 19.234458], [6.138613, 1.785437, 20.091038], [6.138216, -0.969937, 21.029287], [2.067226, 1.858345, 0.949521], [4.119271, 3.669373, 1.806101], [4.117601, 0.962676, 2.775931], [2.063837, 2.740683, 3.805873], [2.064415, -0.023205, 4.41257], [4.09485, 1.889257, 15.314004], [6.152598, 3.696164, 14.006377], [2.047159, 0.931087, 13.394127], [4.10083, 2.707846, 12.372194], [4.102263, 0.012988, 11.399989], [2.05052, 1.821891, 10.520279], [4.103576, 3.630794, 9.64057], [4.10501, 0.935936, 8.668365], [6.158681, 2.712695, 7.646432], [2.053241, -0.052382, 7.034182], [4.11099, 1.754525, 5.726555], [6.141424, 3.666987, 16.627989], [-0.015197, 5.492405, 17.234686], [6.140638, 7.270412, 18.264628], [6.138968, 4.563715, 19.234458], [-0.018587, 6.374743, 20.091038], [-0.018984, 3.619369, 21.029287], [4.119626, 6.447651, 0.949521], [6.171671, 8.258678, 1.806101], [6.170001, 5.551982, 2.775931], [4.116237, 7.329989, 3.805873], [4.116815, 4.566101, 4.41257], [6.14725, 6.478562, 15.314004], [-0.004602, 8.28547, 14.006377], [4.099559, 5.520393, 13.394127], [6.15323, 7.297152, 12.372194], [6.154663, 4.602294, 11.399989], [4.10292, 6.411197, 10.520279], [6.155976, 8.2201, 9.64057], [6.15741, 5.525242, 8.668365], [0.001481, 7.302001, 7.646432], [4.105641, 4.536924, 7.034182], [6.16339, 6.343831, 5.726555], [-0.015776, 8.256293, 16.627989], [2.037203, 0.903099, 17.234686], [-0.016562, 2.681106, 18.264628], [-0.018232, -0.025591, 19.234458], [2.033813, 1.785437, 20.091038], [2.033416, -0.969937, 21.029287], [6.172026, 1.858345, 0.949521], [0.014471, 3.669373, 1.806101], [0.012801, 0.962676, 2.775931], [6.168637, 2.740683, 3.805873], [6.169215, -0.023205, 4.41257], [-0.00995, 1.889257, 15.314004], [2.047798, 3.696164, 14.006377], [6.151959, 0.931087, 13.394127], [-0.00397, 2.707846, 12.372194], [-0.002537, 0.012988, 11.399989], [6.15532, 1.821891, 10.520279], [-0.001224, 3.630794, 9.64057], [0.00021, 0.935936, 8.668365], [2.053881, 2.712695, 7.646432], [6.158041, -0.052382, 7.034182], [0.00619, 1.754525, 5.726555], [2.036624, 3.666987, 16.627989], [4.089603, 5.492405, 17.234686], [2.035838, 7.270412, 18.264628], [2.034168, 4.563715, 19.234458], [4.086213, 6.374743, 20.091038], [4.085816, 3.619369, 21.029287], [0.014826, 6.447651, 0.949521], [2.066871, 8.258678, 1.806101], [2.065201, 5.551982, 2.775931], [0.011437, 7.329989, 3.805873], [0.012015, 4.566101, 4.41257], [2.04245, 6.478562, 15.314004], [4.100198, 8.28547, 14.006377], [-0.005241, 5.520393, 13.394127], [2.04843, 7.297152, 12.372194], [2.049863, 4.602294, 11.399989], [-0.00188, 6.411197, 10.520279], [2.051176, 8.2201, 9.64057], [2.05261, 5.525242, 8.668365], [4.106281, 7.302001, 7.646432], [0.000841, 4.536924, 7.034182], [2.05859, 6.343831, 5.726555]]}, "relaxed_by_dft_angstrom": {"symbols": ["Ag", "Ag", "Ag", "Ag", "Ag", "Ag", "Ag", "Ag", "Ag", "Ag", "Ag", "Ag", "Ag", "Ag", "Ag", "Ag", "Ag", "Ag", "Ag", "Ag", "Ag", "Ag", "Ag", "Ag", "Ag", "Ag", "Ag", "Ag", "Ag", "Ag", "Ag", "Ag", "Ag", "Ag", "Ag", "Ag", "Ag", "Ag", "Ag", "Ag", "Ag", "Ag", "Ag", "Ag", "Ag", "Ag", "Ag", "Ag", "Ag", "Ag", "Ag", "Ag", "Ag", "Ag", "Ag", "Ag", "Ag", "Ag", "Ag", "Ag", "Ag", "Ag", "Ag", "Ag", "Ag", "Ag", "Ag", "Ag", "Ag", "Ag", "Ag", "Ag", "Ag", "Ag", "Ag", "Ag", "Ag", "Ag", "Ag", "Ag", "Ag", "Ag", "Ag", "Ag", "Ag", "Ag", "Ag", "Ag"], "cell": [[8.2096, 0.0, 0.0], [0.0, 9.178612, 0.0], [-2.086607, -0.99435, 21.018016]], "positions": [[4.089024, 8.256293, 16.627989], [6.142003, 0.903099, 17.234686], [4.088238, 2.681106, 18.264628], [4.086568, -0.025591, 19.234458], [6.138613, 1.785437, 20.091038], [6.138216, -0.969937, 21.029287], [2.067226, 1.858345, 0.949521], [4.119271, 3.669373, 1.806101], [4.117601, 0.962676, 2.775931], [2.063837, 2.740683, 3.805873], [2.064415, -0.023205, 4.41257], [4.09485, 1.889257, 15.314004], [6.152598, 3.696164, 14.006377], [2.047159, 0.931087, 13.394127], [4.10083, 2.707846, 12.372194], [4.102263, 0.012988, 11.399989], [2.05052, 1.821891, 10.520279], [4.103576, 3.630794, 9.64057], [4.10501, 0.935936, 8.668365], [6.158681, 2.712695, 7.646432], [2.053241, -0.052382, 7.034182], [4.11099, 1.754525, 5.726555], [6.141424, 3.666987, 16.627989], [-0.015197, 5.492405, 17.234686], [6.140638, 7.270412, 18.264628], [6.138968, 4.563715, 19.234458], [-0.018587, 6.374743, 20.091038], [-0.018984, 3.619369, 21.029287], [4.119626, 6.447651, 0.949521], [6.171671, 8.258679, 1.806101], [6.170001, 5.551982, 2.775931], [4.116237, 7.329989, 3.805873], [4.116815, 4.566101, 4.41257], [6.14725, 6.478563, 15.314004], [-0.004602, 8.28547, 14.006377], [4.099559, 5.520393, 13.394127], [6.15323, 7.297152, 12.372194], [6.154663, 4.602294, 11.399989], [4.10292, 6.411197, 10.520279], [6.155976, 8.2201, 9.64057], [6.15741, 5.525242, 8.668365], [0.001481, 7.302001, 7.646432], [4.105641, 4.536924, 7.034182], [6.16339, 6.343831, 5.726555], [-0.015776, 8.256293, 16.627989], [2.037203, 0.903099, 17.234686], [-0.016562, 2.681106, 18.264628], [-0.018232, -0.025591, 19.234458], [2.033813, 1.785437, 20.091038], [2.033416, -0.969937, 21.029287], [6.172026, 1.858345, 0.949521], [0.014471, 3.669373, 1.806101], [0.012801, 0.962676, 2.775931], [6.168637, 2.740683, 3.805873], [6.169215, -0.023205, 4.41257], [-0.00995, 1.889257, 15.314004], [2.047798, 3.696164, 14.006377], [6.151959, 0.931087, 13.394127], [-0.00397, 2.707846, 12.372194], [-0.002537, 0.012988, 11.399989], [6.15532, 1.821891, 10.520279], [-0.001224, 3.630794, 9.64057], [0.00021, 0.935936, 8.668365], [2.053881, 2.712695, 7.646432], [6.158041, -0.052382, 7.034182], [0.00619, 1.754525, 5.726555], [2.036624, 3.666987, 16.627989], [4.089603, 5.492405, 17.234686], [2.035838, 7.270412, 18.264628], [2.034168, 4.563715, 19.234458], [4.086213, 6.374743, 20.091038], [4.085816, 3.619369, 21.029287], [0.014826, 6.447651, 0.949521], [2.066871, 8.258679, 1.806101], [2.065201, 5.551982, 2.775931], [0.011437, 7.329989, 3.805873], [0.012015, 4.566101, 4.41257], [2.04245, 6.478563, 15.314004], [4.100198, 8.28547, 14.006377], [-0.005241, 5.520393, 13.394127], [2.04843, 7.297152, 12.372194], [2.049863, 4.602294, 11.399989], [-0.00188, 6.411197, 10.520279], [2.051176, 8.2201, 9.64057], [2.05261, 5.525242, 8.668365], [4.106281, 7.302001, 7.646432], [0.000841, 4.536924, 7.034182], [2.05859, 6.343831, 5.726555]]}}, {"cell": "Σ5(210) tilt boundary with one Li", "site": "interstitial, 11 neighbours at 2.48–3.37 Å and the next at 4.06", "energy_from_the_grain_eV": -0.075, "k_mesh": [4, 4, 2], "energy_eV": -669346.878581264, "stress_GPa": [[0.8233, 0.0157, -0.0391], [0.0157, 0.7007, -0.0014], [-0.0391, -0.0014, -0.7626]], "total_site_moment_bohr_magnetons": 0.0, "start_made_by": "relaxation in the learned potential PET-OMat", "start_angstrom": {"symbols": ["Ag", "Ag", "Ag", "Ag", "Ag", "Ag", "Ag", "Ag", "Ag", "Ag", "Ag", "Ag", "Ag", "Ag", "Ag", "Ag", "Ag", "Ag", "Ag", "Ag", "Ag", "Ag", "Ag", "Ag", "Ag", "Ag", "Ag", "Ag", "Ag", "Ag", "Ag", "Ag", "Ag", "Ag", "Ag", "Ag", "Ag", "Ag", "Ag", "Ag", "Ag", "Ag", "Ag", "Ag", "Ag", "Ag", "Ag", "Ag", "Ag", "Ag", "Ag", "Ag", "Ag", "Ag", "Ag", "Ag", "Ag", "Ag", "Ag", "Ag", "Ag", "Ag", "Ag", "Ag", "Ag", "Ag", "Ag", "Ag", "Ag", "Ag", "Ag", "Ag", "Ag", "Ag", "Ag", "Ag", "Ag", "Ag", "Ag", "Ag", "Ag", "Ag", "Ag", "Ag", "Ag", "Ag", "Ag", "Ag", "Li"], "cell": [[8.2096, 0.0, 0.0], [0.0, 9.178612, 0.0], [-2.086607, -0.99435, 21.018016]], "positions": [[4.081804, 8.205805, 16.641065], [6.132133, 0.890036, 17.258721], [4.08139, 2.695001, 18.23452], [4.080465, -0.017011, 19.23992], [6.117716, 1.791167, 20.104748], [6.132992, -0.944666, 21.06546], [2.060696, 1.880066, 0.968891], [4.11826, 3.689694, 1.817276], [4.111305, 0.994101, 2.796819], [2.057745, 2.772773, 3.818753], [2.057902, 0.009698, 4.420217], [4.086341, 1.717038, 15.325985], [6.225112, 3.688164, 13.987001], [2.044787, 0.91696, 13.388161], [4.092328, 2.720944, 12.413759], [4.093023, 0.01656, 11.409823], [2.058447, 1.823372, 10.520317], [4.094469, 3.640849, 9.647725], [4.093841, 0.944303, 8.669886], [6.146364, 2.724666, 7.651254], [2.041032, -0.032321, 7.0323], [4.101167, 1.776341, 5.73511], [6.206759, 3.65823, 16.650048], [-0.022191, 5.523696, 17.278554], [6.151334, 7.296811, 18.31463], [6.154747, 4.566048, 19.274512], [-0.02486, 6.388657, 20.133563], [-0.024844, 3.627136, 21.062093], [4.110149, 6.467681, 0.981946], [6.164117, 8.287914, 1.850008], [6.161089, 5.575675, 2.782168], [4.110712, 7.360788, 3.832665], [4.112178, 4.594509, 4.419469], [6.104276, 6.427939, 15.318004], [-0.012319, 8.288533, 14.01527], [4.091868, 5.551944, 13.125702], [6.164796, 7.321153, 12.337979], [6.170308, 4.603983, 11.364882], [4.094119, 6.442512, 10.424497], [6.151575, 8.236551, 9.626001], [6.155036, 5.539323, 8.64154], [-0.007628, 7.316188, 7.622299], [4.094877, 4.543617, 7.037977], [6.158788, 6.357032, 5.720558], [-0.023993, 8.256603, 16.634604], [2.03206, 0.88972, 17.258619], [-0.022524, 2.660937, 18.322318], [-0.024398, -0.02153, 19.258621], [2.042634, 1.791544, 20.106255], [2.025414, -0.944332, 21.065067], [6.164704, 1.876179, 0.966146], [0.001406, 3.68861, 1.811454], [0.006221, 0.995341, 2.796848], [6.161381, 2.771713, 3.822145], [6.163216, 0.014364, 4.431958], [-0.018167, 1.842319, 15.32056], [1.955791, 3.686212, 13.985391], [6.136877, 0.916975, 13.390384], [-0.014208, 2.679127, 12.319679], [-0.011037, 0.01121, 11.392485], [6.128875, 1.822627, 10.519178], [-0.010574, 3.629918, 9.615806], [-0.008263, 0.94645, 8.669343], [2.046441, 2.724658, 7.652479], [6.149605, -0.032816, 7.040904], [-0.000235, 1.777729, 5.734974], [1.958513, 3.658322, 16.648371], [4.080771, 5.524734, 17.500378], [2.010978, 7.297904, 18.31448], [2.005936, 4.566163, 19.273244], [4.079822, 6.409047, 20.185273], [4.078506, 3.634928, 21.03093], [0.01054, 6.466866, 0.982765], [2.060218, 8.283219, 1.830082], [2.061372, 5.577126, 2.790815], [0.003623, 7.3622, 3.826736], [0.003938, 4.595869, 4.405517], [2.071748, 6.425319, 15.317494], [4.090955, 8.227391, 14.005787], [-0.013572, 5.555943, 13.360315], [2.020453, 7.320694, 12.336133], [2.016222, 4.603404, 11.364978], [-0.010547, 6.421741, 10.484656], [2.037737, 8.237456, 9.621952], [2.035649, 5.538676, 8.642241], [4.096028, 7.318843, 7.602746], [-0.009471, 4.541445, 7.019539], [2.046749, 6.355881, 5.721248], [4.087374, 4.36901, 15.305597]]}, "relaxed_by_dft_angstrom": {"symbols": ["Ag", "Ag", "Ag", "Ag", "Ag", "Ag", "Ag", "Ag", "Ag", "Ag", "Ag", "Ag", "Ag", "Ag", "Ag", "Ag", "Ag", "Ag", "Ag", "Ag", "Ag", "Ag", "Ag", "Ag", "Ag", "Ag", "Ag", "Ag", "Ag", "Ag", "Ag", "Ag", "Ag", "Ag", "Ag", "Ag", "Ag", "Ag", "Ag", "Ag", "Ag", "Ag", "Ag", "Ag", "Ag", "Ag", "Ag", "Ag", "Ag", "Ag", "Ag", "Ag", "Ag", "Ag", "Ag", "Ag", "Ag", "Ag", "Ag", "Ag", "Ag", "Ag", "Ag", "Ag", "Ag", "Ag", "Ag", "Ag", "Ag", "Ag", "Ag", "Ag", "Ag", "Ag", "Ag", "Ag", "Ag", "Ag", "Ag", "Ag", "Ag", "Ag", "Ag", "Ag", "Ag", "Ag", "Ag", "Ag", "Li"], "cell": [[8.2096, 0.0, 0.0], [0.0, 9.178612, 0.0], [-2.086607, -0.99435, 21.018016]], "positions": [[4.081804, 8.205805, 16.641065], [6.132133, 0.890036, 17.258721], [4.08139, 2.695001, 18.23452], [4.080465, -0.017011, 19.23992], [6.117716, 1.791167, 20.104748], [6.132992, -0.944666, 21.06546], [2.060696, 1.880066, 0.968891], [4.11826, 3.689694, 1.817276], [4.111305, 0.994101, 2.796819], [2.057745, 2.772773, 3.818753], [2.057902, 0.009698, 4.420217], [4.086341, 1.717038, 15.325985], [6.225112, 3.688164, 13.987001], [2.044787, 0.91696, 13.388161], [4.092328, 2.720944, 12.413759], [4.093023, 0.01656, 11.409823], [2.058447, 1.823372, 10.520317], [4.094469, 3.640849, 9.647725], [4.093841, 0.944303, 8.669886], [6.146364, 2.724666, 7.651254], [2.041032, -0.032321, 7.0323], [4.101167, 1.776341, 5.73511], [6.206759, 3.65823, 16.650048], [-0.022191, 5.523696, 17.278554], [6.151334, 7.296811, 18.31463], [6.154747, 4.566048, 19.274512], [-0.02486, 6.388657, 20.133563], [-0.024844, 3.627136, 21.062093], [4.110149, 6.467681, 0.981946], [6.164117, 8.287914, 1.850008], [6.161089, 5.575675, 2.782168], [4.110712, 7.360788, 3.832665], [4.112178, 4.594509, 4.419469], [6.104276, 6.427939, 15.318004], [-0.012319, 8.288533, 14.01527], [4.091868, 5.551944, 13.125702], [6.164796, 7.321153, 12.337979], [6.170308, 4.603983, 11.364882], [4.094119, 6.442512, 10.424497], [6.151575, 8.236551, 9.626001], [6.155036, 5.539323, 8.64154], [-0.007628, 7.316188, 7.622299], [4.094877, 4.543617, 7.037977], [6.158788, 6.357032, 5.720558], [-0.023993, 8.256603, 16.634604], [2.03206, 0.88972, 17.258619], [-0.022524, 2.660937, 18.322318], [-0.024398, -0.02153, 19.258621], [2.042634, 1.791544, 20.106255], [2.025414, -0.944332, 21.065067], [6.164704, 1.876179, 0.966146], [0.001406, 3.68861, 1.811454], [0.006221, 0.995341, 2.796848], [6.161381, 2.771713, 3.822145], [6.163216, 0.014364, 4.431958], [-0.018167, 1.842319, 15.32056], [1.955791, 3.686212, 13.985391], [6.136877, 0.916975, 13.390384], [-0.014208, 2.679127, 12.319679], [-0.011037, 0.01121, 11.392485], [6.128875, 1.822627, 10.519178], [-0.010574, 3.629918, 9.615806], [-0.008263, 0.94645, 8.669343], [2.046441, 2.724658, 7.652479], [6.149605, -0.032816, 7.040904], [-0.000235, 1.777729, 5.734974], [1.958513, 3.658322, 16.648371], [4.080771, 5.524734, 17.500378], [2.010978, 7.297904, 18.31448], [2.005936, 4.566163, 19.273244], [4.079822, 6.409047, 20.185273], [4.078506, 3.634928, 21.03093], [0.01054, 6.466866, 0.982765], [2.060218, 8.283219, 1.830082], [2.061372, 5.577126, 2.790815], [0.003623, 7.3622, 3.826736], [0.003938, 4.595869, 4.405517], [2.071748, 6.425319, 15.317494], [4.090955, 8.227391, 14.005787], [-0.013572, 5.555943, 13.360315], [2.020453, 7.320694, 12.336133], [2.016222, 4.603404, 11.364978], [-0.010547, 6.421741, 10.484656], [2.037737, 8.237456, 9.621952], [2.035649, 5.538676, 8.642241], [4.096028, 7.318843, 7.602746], [-0.009471, 4.541445, 7.019539], [2.046749, 6.355881, 5.721248], [4.087374, 4.36901, 15.305597]]}}, {"cell": "Σ5(210) tilt boundary with one Li", "site": "in place of one Ag, 0.0 Å from site 1, with like sites only 2.62 Å apart, 10 neighbours at 2.51–3.14 Å and the next at 3.89", "energy_from_the_grain_eV": -0.058, "k_mesh": [4, 4, 2], "energy_eV": -661742.9330139802, "stress_GPa": [[1.5471, 0.015, -0.0494], [0.015, 1.4243, -0.021], [-0.0494, -0.021, 0.2579]], "total_site_moment_bohr_magnetons": 0.0, "start_made_by": "relaxation in the learned potential PET-OMat", "start_angstrom": {"symbols": ["Ag", "Ag", "Ag", "Ag", "Ag", "Ag", "Ag", "Ag", "Ag", "Ag", "Ag", "Ag", "Ag", "Ag", "Ag", "Ag", "Ag", "Ag", "Ag", "Ag", "Ag", "Ag", "Ag", "Ag", "Ag", "Ag", "Ag", "Ag", "Ag", "Ag", "Ag", "Ag", "Ag", "Ag", "Ag", "Ag", "Ag", "Ag", "Ag", "Ag", "Ag", "Ag", "Ag", "Ag", "Li", "Ag", "Ag", "Ag", "Ag", "Ag", "Ag", "Ag", "Ag", "Ag", "Ag", "Ag", "Ag", "Ag", "Ag", "Ag", "Ag", "Ag", "Ag", "Ag", "Ag", "Ag", "Ag", "Ag", "Ag", "Ag", "Ag", "Ag", "Ag", "Ag", "Ag", "Ag", "Ag", "Ag", "Ag", "Ag", "Ag", "Ag", "Ag", "Ag", "Ag", "Ag", "Ag", "Ag"], "cell": [[8.2096, 0.0, 0.0], [0.0, 9.178612, 0.0], [-2.086607, -0.99435, 21.018016]], "positions": [[4.089449, 8.268912, 16.630672], [6.163141, 0.898543, 17.222458], [4.086859, 2.699611, 18.266888], [4.085888, -0.010415, 19.223888], [6.143586, 1.798541, 20.078775], [6.143192, -0.953846, 21.010858], [2.065781, 1.869813, 0.935437], [4.117707, 3.679919, 1.798743], [4.115759, 0.96874, 2.768906], [2.06282, 2.743965, 3.803446], [2.063897, -0.019005, 4.418948], [4.096017, 1.88565, 15.327052], [6.137576, 3.687923, 14.008136], [2.029616, 0.913316, 13.440638], [4.102377, 2.681438, 12.382416], [4.103909, 0.001529, 11.417173], [2.046388, 1.811083, 10.546099], [4.104373, 3.623565, 9.652989], [4.104964, 0.925553, 8.688145], [6.159179, 2.702555, 7.666728], [2.052198, -0.05932, 7.046688], [4.112207, 1.752193, 5.733366], [6.137987, 3.676628, 16.630676], [-0.016741, 5.52756, 17.202357], [6.169968, 7.29921, 18.227718], [6.146025, 4.589961, 19.228587], [-0.018549, 6.400603, 20.069182], [-0.019502, 3.637741, 21.022143], [4.116413, 6.463164, 0.945909], [6.170423, 8.274717, 1.800685], [6.170355, 5.560448, 2.771701], [4.116323, 7.334828, 3.804863], [4.118334, 4.567412, 4.413151], [6.125506, 6.465396, 15.32742], [-0.002869, 8.267331, 14.145133], [4.100932, 5.514868, 13.369902], [6.178295, 7.295877, 12.408135], [6.159404, 4.6018, 11.408819], [4.104538, 6.413028, 10.537596], [6.166996, 8.215991, 9.664435], [6.156872, 5.520266, 8.678119], [0.001893, 7.293258, 7.657598], [4.106176, 4.529333, 7.040052], [6.160638, 6.344065, 5.732105], [-0.021493, 8.254655, 16.654546], [2.013655, 0.898201, 17.219894], [-0.016978, 2.684243, 18.256479], [-0.018496, -0.025941, 19.166892], [2.027903, 1.798461, 20.078645], [2.026748, -0.954107, 21.011113], [6.170624, 1.86972, 0.935139], [0.013931, 3.68043, 1.798683], [0.013464, 0.968032, 2.769273], [6.16876, 2.742685, 3.796072], [6.167627, -0.017244, 4.417735], [-0.009772, 1.919622, 15.32299], [2.066644, 3.686929, 14.008451], [6.172296, 0.913768, 13.441067], [-0.002486, 2.714205, 12.385881], [-0.001549, 0.001574, 11.462781], [6.161282, 1.811162, 10.546177], [8.5e-05, 3.624847, 9.64746], [0.000914, 0.922859, 8.693828], [2.053485, 2.703113, 7.664146], [6.159146, -0.059512, 7.046322], [0.005608, 1.753783, 5.732984], [2.036579, 3.676578, 16.630807], [4.087987, 5.505508, 17.256975], [2.004182, 7.30071, 18.226615], [2.026886, 4.590699, 19.227706], [4.086183, 6.395504, 20.087435], [4.084757, 3.636981, 21.019147], [0.016408, 6.46379, 0.946114], [2.065883, 8.270556, 1.801785], [2.064927, 5.559587, 2.776767], [0.01025, 7.335314, 3.806311], [0.009531, 4.568547, 4.412822], [2.064067, 6.465311, 15.32818], [4.101251, 8.275762, 14.012519], [-0.00406, 5.516335, 13.452142], [2.026438, 7.296066, 12.407682], [2.047198, 4.601169, 11.408657], [-0.000229, 6.404403, 10.53818], [2.042266, 8.214863, 9.664592], [2.053048, 5.51989, 8.677333], [4.105496, 7.296577, 7.666862], [0.000271, 4.529448, 7.037667], [2.061217, 6.342468, 5.732252]]}, "relaxed_by_dft_angstrom": {"symbols": ["Ag", "Ag", "Ag", "Ag", "Ag", "Ag", "Ag", "Ag", "Ag", "Ag", "Ag", "Ag", "Ag", "Ag", "Ag", "Ag", "Ag", "Ag", "Ag", "Ag", "Ag", "Ag", "Ag", "Ag", "Ag", "Ag", "Ag", "Ag", "Ag", "Ag", "Ag", "Ag", "Ag", "Ag", "Ag", "Ag", "Ag", "Ag", "Ag", "Ag", "Ag", "Ag", "Ag", "Ag", "Li", "Ag", "Ag", "Ag", "Ag", "Ag", "Ag", "Ag", "Ag", "Ag", "Ag", "Ag", "Ag", "Ag", "Ag", "Ag", "Ag", "Ag", "Ag", "Ag", "Ag", "Ag", "Ag", "Ag", "Ag", "Ag", "Ag", "Ag", "Ag", "Ag", "Ag", "Ag", "Ag", "Ag", "Ag", "Ag", "Ag", "Ag", "Ag", "Ag", "Ag", "Ag", "Ag", "Ag"], "cell": [[8.2096, 0.0, 0.0], [0.0, 9.178612, 0.0], [-2.086607, -0.99435, 21.018016]], "positions": [[4.089449, 8.268912, 16.630672], [6.163141, 0.898543, 17.222458], [4.086859, 2.699611, 18.266888], [4.085888, -0.010415, 19.223888], [6.143586, 1.798541, 20.078775], [6.143192, -0.953846, 21.010858], [2.065781, 1.869813, 0.935437], [4.117707, 3.679919, 1.798743], [4.115759, 0.96874, 2.768906], [2.06282, 2.743965, 3.803446], [2.063897, -0.019005, 4.418948], [4.096017, 1.88565, 15.327052], [6.137576, 3.687923, 14.008136], [2.029616, 0.913316, 13.440638], [4.102377, 2.681438, 12.382416], [4.103909, 0.001529, 11.417173], [2.046388, 1.811083, 10.546099], [4.104373, 3.623565, 9.652989], [4.104964, 0.925553, 8.688145], [6.159179, 2.702555, 7.666728], [2.052198, -0.05932, 7.046688], [4.112207, 1.752193, 5.733366], [6.137987, 3.676628, 16.630676], [-0.016741, 5.52756, 17.202357], [6.169968, 7.29921, 18.227718], [6.146025, 4.589961, 19.228587], [-0.018549, 6.400603, 20.069182], [-0.019502, 3.637741, 21.022143], [4.116413, 6.463164, 0.945909], [6.170423, 8.274717, 1.800685], [6.170355, 5.560448, 2.771701], [4.116323, 7.334828, 3.804863], [4.118334, 4.567412, 4.413151], [6.125506, 6.465396, 15.32742], [-0.002869, 8.267331, 14.145133], [4.100932, 5.514868, 13.369902], [6.178295, 7.295877, 12.408135], [6.159404, 4.6018, 11.408819], [4.104538, 6.413028, 10.537596], [6.166996, 8.215991, 9.664435], [6.156872, 5.520266, 8.678119], [0.001893, 7.293258, 7.657598], [4.106176, 4.529333, 7.040052], [6.160638, 6.344065, 5.732105], [-0.021493, 8.254655, 16.654546], [2.013655, 0.898201, 17.219894], [-0.016978, 2.684243, 18.256479], [-0.018496, -0.025941, 19.166892], [2.027903, 1.798461, 20.078645], [2.026748, -0.954107, 21.011113], [6.170624, 1.86972, 0.935139], [0.013931, 3.68043, 1.798683], [0.013464, 0.968032, 2.769273], [6.16876, 2.742685, 3.796072], [6.167627, -0.017244, 4.417735], [-0.009772, 1.919622, 15.32299], [2.066644, 3.686929, 14.008451], [6.172296, 0.913768, 13.441067], [-0.002486, 2.714205, 12.385881], [-0.001549, 0.001574, 11.462781], [6.161282, 1.811162, 10.546177], [8.5e-05, 3.624847, 9.64746], [0.000914, 0.922859, 8.693828], [2.053485, 2.703113, 7.664146], [6.159146, -0.059512, 7.046322], [0.005608, 1.753783, 5.732984], [2.036579, 3.676578, 16.630807], [4.087987, 5.505508, 17.256975], [2.004182, 7.30071, 18.226615], [2.026886, 4.590699, 19.227706], [4.086183, 6.395504, 20.087435], [4.084757, 3.636981, 21.019147], [0.016408, 6.46379, 0.946114], [2.065883, 8.270556, 1.801785], [2.064927, 5.559587, 2.776767], [0.01025, 7.335314, 3.806311], [0.009531, 4.568547, 4.412822], [2.064067, 6.465311, 15.32818], [4.101251, 8.275762, 14.012519], [-0.00406, 5.516335, 13.452142], [2.026438, 7.296066, 12.407682], [2.047198, 4.601169, 11.408657], [-0.000229, 6.404403, 10.53818], [2.042266, 8.214863, 9.664592], [2.053048, 5.51989, 8.677333], [4.105496, 7.296577, 7.666862], [0.000271, 4.529448, 7.037667], [2.061217, 6.342468, 5.732252]]}}, {"cell": "Σ5(210) tilt boundary with one Li", "site": "in place of one Ag, 0.1 Å from site 2, 11 neighbours at 2.77–3.05 Å and the next at 3.75", "energy_from_the_grain_eV": -0.051, "k_mesh": [4, 4, 2], "energy_eV": -661742.9328789419, "stress_GPa": [[1.3438, 0.0116, -0.0471], [0.0116, 1.302, 0.0858], [-0.0471, 0.0858, -0.0406]], "total_site_moment_bohr_magnetons": 0.0, "start_made_by": "relaxation in the learned potential PET-OMat", "start_angstrom": {"symbols": ["Ag", "Ag", "Ag", "Ag", "Ag", "Ag", "Ag", "Ag", "Ag", "Li", "Ag", "Ag", "Ag", "Ag", "Ag", "Ag", "Ag", "Ag", "Ag", "Ag", "Ag", "Ag", "Ag", "Ag", "Ag", "Ag", "Ag", "Ag", "Ag", "Ag", "Ag", "Ag", "Ag", "Ag", "Ag", "Ag", "Ag", "Ag", "Ag", "Ag", "Ag", "Ag", "Ag", "Ag", "Ag", "Ag", "Ag", "Ag", "Ag", "Ag", "Ag", "Ag", "Ag", "Ag", "Ag", "Ag", "Ag", "Ag", "Ag", "Ag", "Ag", "Ag", "Ag", "Ag", "Ag", "Ag", "Ag", "Ag", "Ag", "Ag", "Ag", "Ag", "Ag", "Ag", "Ag", "Ag", "Ag", "Ag", "Ag", "Ag", "Ag", "Ag", "Ag", "Ag", "Ag", "Ag", "Ag", "Ag"], "cell": [[8.2096, 0.0, 0.0], [0.0, 9.178612, 0.0], [-2.086607, -0.99435, 21.018016]], "positions": [[4.089988, 8.290917, 16.63446], [6.143048, 0.93964, 17.246964], [4.088906, 2.720023, 18.270655], [4.087742, 0.01592, 19.242009], [6.14065, 1.829413, 20.096279], [6.140762, -0.918402, 21.039921], [2.067446, 1.914447, 0.971505], [4.120638, 3.720884, 1.807577], [4.119425, 1.032544, 2.784775], [2.064774, 2.82909, 3.881003], [2.064012, 0.113752, 4.406956], [4.094685, 1.885572, 15.320434], [6.153632, 3.657133, 14.008497], [2.048024, 0.892277, 13.402781], [4.099636, 2.666163, 12.374535], [4.098544, -0.034529, 11.402627], [2.049803, 1.772041, 10.520248], [4.100232, 3.578423, 9.638911], [4.098043, 0.87669, 8.668557], [6.157266, 2.651901, 7.677022], [2.050921, -0.119768, 7.016204], [4.140656, 1.736259, 5.735418], [6.14077, 3.703333, 16.631367], [-0.015251, 5.529154, 17.249422], [6.143073, 7.31129, 18.273906], [6.146501, 4.60667, 19.239177], [-0.017343, 6.421755, 20.108976], [-0.017648, 3.661379, 21.040638], [4.113832, 6.499566, 0.96093], [6.172297, 8.302551, 1.809593], [6.171083, 5.614159, 2.776607], [4.091706, 7.392106, 3.831447], [4.121186, 4.611857, 4.402498], [6.146897, 6.47491, 15.321167], [-0.004752, 8.248607, 14.007498], [4.098711, 5.480102, 13.404127], [6.152529, 7.252531, 12.375783], [6.154497, 4.555592, 11.399959], [4.100205, 6.358924, 10.524087], [6.154385, 8.166594, 9.646744], [6.155968, 5.470705, 8.666114], [0.007927, 7.237379, 7.657282], [4.110966, 4.467646, 7.022059], [6.163752, 6.359608, 5.733775], [-0.016414, 8.290446, 16.629252], [2.036992, 0.939179, 17.247174], [-0.015449, 2.720846, 18.270271], [-0.016439, 0.015762, 19.237662], [2.034373, 1.829894, 20.098099], [2.032578, -0.919788, 21.039282], [6.17197, 1.908771, 0.953971], [0.013177, 3.721401, 1.805638], [0.012392, 1.034551, 2.785034], [6.168352, 2.788063, 3.81862], [6.169949, 0.011935, 4.413175], [-0.010011, 1.886004, 15.320182], [2.045842, 3.657366, 14.009406], [6.151034, 0.892119, 13.399719], [-0.003452, 2.664265, 12.372787], [0.000409, -0.034775, 11.400051], [6.154317, 1.770286, 10.525561], [0.000321, 3.578479, 9.637454], [0.004007, 0.875759, 8.668458], [2.052129, 2.647516, 7.628922], [6.156062, -0.121576, 7.040179], [-0.02559, 1.734814, 5.737424], [2.03768, 3.703004, 16.632008], [4.090351, 5.52888, 17.253118], [2.03438, 7.311092, 18.273021], [2.030691, 4.607418, 19.240052], [4.08803, 6.42103, 20.100277], [4.086767, 3.674871, 21.023689], [0.021225, 6.499717, 0.960148], [2.066818, 8.32966, 1.82609], [2.06571, 5.596924, 2.778935], [0.036951, 7.390663, 3.83181], [0.008345, 4.609205, 4.401554], [2.042683, 6.476586, 15.32193], [4.100028, 8.246449, 14.011336], [-0.005343, 5.481563, 13.40271], [2.048999, 7.25442, 12.374423], [2.048336, 4.555103, 11.401221], [-0.000404, 6.359555, 10.522541], [2.051292, 8.16489, 9.633342], [2.051092, 5.457439, 8.664212], [4.096838, 7.237406, 7.656313], [-0.007548, 4.469107, 7.021015], [2.058636, 6.278164, 5.731265]]}, "relaxed_by_dft_angstrom": {"symbols": ["Ag", "Ag", "Ag", "Ag", "Ag", "Ag", "Ag", "Ag", "Ag", "Li", "Ag", "Ag", "Ag", "Ag", "Ag", "Ag", "Ag", "Ag", "Ag", "Ag", "Ag", "Ag", "Ag", "Ag", "Ag", "Ag", "Ag", "Ag", "Ag", "Ag", "Ag", "Ag", "Ag", "Ag", "Ag", "Ag", "Ag", "Ag", "Ag", "Ag", "Ag", "Ag", "Ag", "Ag", "Ag", "Ag", "Ag", "Ag", "Ag", "Ag", "Ag", "Ag", "Ag", "Ag", "Ag", "Ag", "Ag", "Ag", "Ag", "Ag", "Ag", "Ag", "Ag", "Ag", "Ag", "Ag", "Ag", "Ag", "Ag", "Ag", "Ag", "Ag", "Ag", "Ag", "Ag", "Ag", "Ag", "Ag", "Ag", "Ag", "Ag", "Ag", "Ag", "Ag", "Ag", "Ag", "Ag", "Ag"], "cell": [[8.2096, 0.0, 0.0], [0.0, 9.178612, 0.0], [-2.086607, -0.99435, 21.018016]], "positions": [[4.089988, 8.290917, 16.63446], [6.143048, 0.93964, 17.246964], [4.088906, 2.720023, 18.270655], [4.087742, 0.01592, 19.242009], [6.14065, 1.829413, 20.096279], [6.140762, -0.918402, 21.039921], [2.067446, 1.914447, 0.971505], [4.120638, 3.720884, 1.807577], [4.119425, 1.032544, 2.784775], [2.064774, 2.82909, 3.881003], [2.064012, 0.113752, 4.406956], [4.094685, 1.885572, 15.320434], [6.153632, 3.657133, 14.008497], [2.048024, 0.892277, 13.402781], [4.099636, 2.666163, 12.374535], [4.098544, -0.034529, 11.402627], [2.049803, 1.772041, 10.520248], [4.100232, 3.578423, 9.638911], [4.098043, 0.87669, 8.668557], [6.157266, 2.651901, 7.677022], [2.050921, -0.119768, 7.016204], [4.140656, 1.736259, 5.735418], [6.14077, 3.703333, 16.631367], [-0.015251, 5.529154, 17.249422], [6.143073, 7.31129, 18.273906], [6.146501, 4.60667, 19.239177], [-0.017343, 6.421755, 20.108976], [-0.017648, 3.661379, 21.040638], [4.113832, 6.499566, 0.96093], [6.172297, 8.302551, 1.809593], [6.171083, 5.614159, 2.776607], [4.091706, 7.392106, 3.831447], [4.121186, 4.611857, 4.402498], [6.146897, 6.47491, 15.321167], [-0.004752, 8.248607, 14.007498], [4.098711, 5.480102, 13.404127], [6.152529, 7.252531, 12.375783], [6.154497, 4.555592, 11.399959], [4.100205, 6.358924, 10.524087], [6.154385, 8.166594, 9.646744], [6.155968, 5.470705, 8.666114], [0.007927, 7.237379, 7.657282], [4.110966, 4.467646, 7.022059], [6.163752, 6.359608, 5.733775], [-0.016414, 8.290446, 16.629252], [2.036992, 0.939179, 17.247174], [-0.015449, 2.720846, 18.270271], [-0.016439, 0.015762, 19.237662], [2.034373, 1.829894, 20.098099], [2.032578, -0.919788, 21.039282], [6.17197, 1.908771, 0.953971], [0.013177, 3.721401, 1.805638], [0.012392, 1.034551, 2.785034], [6.168352, 2.788063, 3.81862], [6.169949, 0.011935, 4.413175], [-0.010011, 1.886004, 15.320182], [2.045842, 3.657366, 14.009406], [6.151034, 0.892119, 13.399719], [-0.003452, 2.664265, 12.372787], [0.000409, -0.034775, 11.400051], [6.154317, 1.770286, 10.525561], [0.000321, 3.578479, 9.637454], [0.004007, 0.875759, 8.668458], [2.052129, 2.647516, 7.628922], [6.156062, -0.121576, 7.040179], [-0.02559, 1.734814, 5.737424], [2.03768, 3.703004, 16.632008], [4.090351, 5.52888, 17.253118], [2.03438, 7.311092, 18.273021], [2.030691, 4.607418, 19.240052], [4.08803, 6.42103, 20.100277], [4.086767, 3.674871, 21.023689], [0.021225, 6.499717, 0.960148], [2.066818, 8.32966, 1.82609], [2.06571, 5.596924, 2.778935], [0.036951, 7.390663, 3.83181], [0.008345, 4.609205, 4.401554], [2.042683, 6.476586, 15.32193], [4.100028, 8.246449, 14.011336], [-0.005343, 5.481563, 13.40271], [2.048999, 7.25442, 12.374423], [2.048336, 4.555103, 11.401221], [-0.000404, 6.359555, 10.522541], [2.051292, 8.16489, 9.633342], [2.051092, 5.457439, 8.664212], [4.096838, 7.237406, 7.656313], [-0.007548, 4.469107, 7.021015], [2.058636, 6.278164, 5.731265]]}}, {"cell": "clean Σ9(221) tilt boundary", "dft_version": "0.2.0", "k_mesh": [4, 4, 2], "energy_eV": -729973.9654584253, "stress_GPa": [[0.9094, 0.0, -0.0], [0.0, -0.1898, 0.0012], [-0.0, 0.0012, -0.1653]], "total_site_moment_bohr_magnetons": 0.0, "start_made_by": "relaxation in the learned potential PET-OMat", "start_angstrom": {"symbols": ["Ag", "Ag", "Ag", "Ag", "Ag", "Ag", "Ag", "Ag", "Ag", "Ag", "Ag", "Ag", "Ag", "Ag", "Ag", "Ag", "Ag", "Ag", "Ag", "Ag", "Ag", "Ag", "Ag", "Ag", "Ag", "Ag", "Ag", "Ag", "Ag", "Ag", "Ag", "Ag", "Ag", "Ag", "Ag", "Ag", "Ag", "Ag", "Ag", "Ag", "Ag", "Ag", "Ag", "Ag", "Ag", "Ag", "Ag", "Ag", "Ag", "Ag", "Ag", "Ag", "Ag", "Ag", "Ag", "Ag", "Ag", "Ag", "Ag", "Ag", "Ag", "Ag", "Ag", "Ag", "Ag", "Ag", "Ag", "Ag", "Ag", "Ag", "Ag", "Ag", "Ag", "Ag", "Ag", "Ag", "Ag", "Ag", "Ag", "Ag", "Ag", "Ag", "Ag", "Ag", "Ag", "Ag", "Ag", "Ag", "Ag", "Ag", "Ag", "Ag", "Ag", "Ag", "Ag", "Ag"], "cell": [[8.707596, 0.0, -0.0], [-0.0, 8.707596, -0.0], [0.0, -0.87076, 22.539511]], "positions": [[0.721107, 5.164327, 16.982692], [2.172373, 0.85327, 18.207372], [0.721107, 3.188183, 18.85959], [2.172373, 5.669962, 19.395938], [0.721107, -0.659623, 20.12996], [2.172373, 1.745143, 20.911504], [0.721107, 4.210205, 21.51801], [2.172373, 6.636723, 22.15543], [0.721107, 1.18628, 0.41057], [2.172373, 3.612797, 1.04799], [0.721107, 6.07786, 1.654497], [2.172373, 8.482626, 2.43604], [0.721107, 2.153041, 3.170062], [2.172373, 4.634819, 3.706411], [0.721107, 6.969732, 4.358628], [2.172373, 2.658675, 5.583309], [2.172373, 7.520952, 16.382705], [0.721107, 1.277627, 15.784224], [2.172373, 3.648886, 15.05628], [0.721107, 6.07953, 14.312937], [2.172373, -0.187838, 13.683051], [0.721107, 2.218915, 13.018023], [2.172373, 4.634779, 12.289835], [0.721107, 7.057175, 11.613167], [2.172373, 0.765828, 10.952833], [0.721107, 3.188224, 10.276165], [2.172373, 5.604088, 9.547977], [0.721107, 8.010841, 8.882949], [2.172373, 1.743473, 8.253064], [0.721107, 4.174116, 7.50972], [2.172373, 6.545376, 6.781776], [0.721107, 0.302051, 6.183296], [3.623639, 5.164327, 16.982692], [5.074905, 0.85327, 18.207372], [3.623639, 3.188183, 18.85959], [5.074905, 5.669962, 19.395938], [3.623639, -0.659623, 20.12996], [5.074905, 1.745143, 20.911504], [3.623639, 4.210205, 21.51801], [5.074905, 6.636723, 22.15543], [3.623639, 1.18628, 0.41057], [5.074905, 3.612797, 1.04799], [3.623639, 6.07786, 1.654497], [5.074905, 8.482626, 2.43604], [3.623639, 2.153041, 3.170062], [5.074905, 4.634819, 3.706411], [3.623639, 6.969732, 4.358628], [5.074905, 2.658675, 5.583309], [5.074905, 7.520952, 16.382705], [3.623639, 1.277627, 15.784224], [5.074905, 3.648886, 15.05628], [3.623639, 6.07953, 14.312937], [5.074905, -0.187838, 13.683051], [3.623639, 2.218915, 13.018023], [5.074905, 4.634779, 12.289835], [3.623639, 7.057175, 11.613167], [5.074905, 0.765828, 10.952833], [3.623639, 3.188224, 10.276165], [5.074905, 5.604088, 9.547977], [3.623639, 8.010841, 8.882949], [5.074905, 1.743473, 8.253064], [3.623639, 4.174116, 7.50972], [5.074905, 6.545376, 6.781776], [3.623639, 0.302051, 6.183296], [6.526171, 5.164327, 16.982692], [7.977437, 0.85327, 18.207372], [6.526171, 3.188183, 18.85959], [7.977437, 5.669962, 19.395938], [6.526171, -0.659623, 20.12996], [7.977437, 1.745143, 20.911504], [6.526171, 4.210205, 21.51801], [7.977437, 6.636723, 22.15543], [6.526171, 1.18628, 0.41057], [7.977437, 3.612797, 1.04799], [6.526171, 6.07786, 1.654497], [7.977437, 8.482626, 2.43604], [6.526171, 2.153041, 3.170062], [7.977437, 4.634819, 3.706411], [6.526171, 6.969732, 4.358628], [7.977437, 2.658675, 5.583309], [7.977437, 7.520952, 16.382705], [6.526171, 1.277627, 15.784224], [7.977437, 3.648886, 15.05628], [6.526171, 6.07953, 14.312937], [7.977437, -0.187838, 13.683051], [6.526171, 2.218915, 13.018023], [7.977437, 4.634779, 12.289835], [6.526171, 7.057175, 11.613167], [7.977437, 0.765828, 10.952833], [6.526171, 3.188224, 10.276165], [7.977437, 5.604088, 9.547977], [6.526171, 8.010841, 8.882949], [7.977437, 1.743473, 8.253064], [6.526171, 4.174116, 7.50972], [7.977437, 6.545376, 6.781776], [6.526171, 0.302051, 6.183296]]}, "relaxed_by_dft_angstrom": {"symbols": ["Ag", "Ag", "Ag", "Ag", "Ag", "Ag", "Ag", "Ag", "Ag", "Ag", "Ag", "Ag", "Ag", "Ag", "Ag", "Ag", "Ag", "Ag", "Ag", "Ag", "Ag", "Ag", "Ag", "Ag", "Ag", "Ag", "Ag", "Ag", "Ag", "Ag", "Ag", "Ag", "Ag", "Ag", "Ag", "Ag", "Ag", "Ag", "Ag", "Ag", "Ag", "Ag", "Ag", "Ag", "Ag", "Ag", "Ag", "Ag", "Ag", "Ag", "Ag", "Ag", "Ag", "Ag", "Ag", "Ag", "Ag", "Ag", "Ag", "Ag", "Ag", "Ag", "Ag", "Ag", "Ag", "Ag", "Ag", "Ag", "Ag", "Ag", "Ag", "Ag", "Ag", "Ag", "Ag", "Ag", "Ag", "Ag", "Ag", "Ag", "Ag", "Ag", "Ag", "Ag", "Ag", "Ag", "Ag", "Ag", "Ag", "Ag", "Ag", "Ag", "Ag", "Ag", "Ag", "Ag"], "cell": [[8.707596, 0.0, 0.0], [0.0, 8.707596, 0.0], [0.0, -0.87076, 22.539511]], "positions": [[0.721107, 5.164327, 16.982692], [2.172373, 0.85327, 18.207372], [0.721107, 3.188183, 18.85959], [2.172373, 5.669962, 19.395938], [0.721107, -0.659623, 20.12996], [2.172373, 1.745143, 20.911504], [0.721107, 4.210205, 21.51801], [2.172373, 6.636723, 22.15543], [0.721107, 1.18628, 0.41057], [2.172373, 3.612797, 1.04799], [0.721107, 6.07786, 1.654497], [2.172373, 8.482626, 2.43604], [0.721107, 2.153041, 3.170062], [2.172373, 4.634819, 3.706411], [0.721107, 6.969732, 4.358628], [2.172373, 2.658675, 5.583309], [2.172373, 7.520952, 16.382705], [0.721107, 1.277627, 15.784224], [2.172373, 3.648886, 15.05628], [0.721107, 6.07953, 14.312937], [2.172373, -0.187838, 13.683051], [0.721107, 2.218915, 13.018023], [2.172373, 4.634779, 12.289835], [0.721107, 7.057175, 11.613167], [2.172373, 0.765828, 10.952833], [0.721107, 3.188224, 10.276165], [2.172373, 5.604088, 9.547977], [0.721107, 8.010841, 8.882949], [2.172373, 1.743473, 8.253064], [0.721107, 4.174116, 7.50972], [2.172373, 6.545376, 6.781776], [0.721107, 0.302051, 6.183296], [3.623639, 5.164327, 16.982692], [5.074905, 0.85327, 18.207372], [3.623639, 3.188183, 18.85959], [5.074905, 5.669962, 19.395938], [3.623639, -0.659623, 20.12996], [5.074905, 1.745143, 20.911504], [3.623639, 4.210205, 21.51801], [5.074905, 6.636723, 22.15543], [3.623639, 1.18628, 0.41057], [5.074905, 3.612797, 1.04799], [3.623639, 6.07786, 1.654497], [5.074905, 8.482626, 2.43604], [3.623639, 2.153041, 3.170062], [5.074905, 4.634819, 3.706411], [3.623639, 6.969732, 4.358628], [5.074905, 2.658675, 5.583309], [5.074905, 7.520952, 16.382705], [3.623639, 1.277627, 15.784224], [5.074905, 3.648886, 15.05628], [3.623639, 6.07953, 14.312937], [5.074905, -0.187838, 13.683051], [3.623639, 2.218915, 13.018023], [5.074905, 4.634779, 12.289835], [3.623639, 7.057175, 11.613167], [5.074905, 0.765828, 10.952833], [3.623639, 3.188224, 10.276165], [5.074905, 5.604088, 9.547977], [3.623639, 8.010841, 8.882949], [5.074905, 1.743473, 8.253064], [3.623639, 4.174116, 7.50972], [5.074905, 6.545376, 6.781776], [3.623639, 0.302051, 6.183296], [6.526171, 5.164327, 16.982692], [7.977437, 0.85327, 18.207372], [6.526171, 3.188183, 18.85959], [7.977437, 5.669962, 19.395938], [6.526171, -0.659623, 20.12996], [7.977437, 1.745143, 20.911504], [6.526171, 4.210205, 21.51801], [7.977437, 6.636723, 22.15543], [6.526171, 1.18628, 0.41057], [7.977437, 3.612797, 1.04799], [6.526171, 6.07786, 1.654497], [7.977437, 8.482626, 2.43604], [6.526171, 2.153041, 3.170062], [7.977437, 4.634819, 3.706411], [6.526171, 6.969732, 4.358628], [7.977437, 2.658675, 5.583309], [7.977437, 7.520952, 16.382705], [6.526171, 1.277627, 15.784224], [7.977437, 3.648886, 15.05628], [6.526171, 6.07953, 14.312937], [7.977437, -0.187838, 13.683051], [6.526171, 2.218915, 13.018023], [7.977437, 4.634779, 12.289835], [6.526171, 7.057175, 11.613167], [7.977437, 0.765828, 10.952833], [6.526171, 3.188224, 10.276165], [7.977437, 5.604088, 9.547977], [6.526171, 8.010841, 8.882949], [7.977437, 1.743473, 8.253064], [6.526171, 4.174116, 7.50972], [7.977437, 6.545376, 6.781776], [6.526171, 0.302051, 6.183296]]}}, {"cell": "Σ9(221) tilt boundary with one Li", "site": "in place of one Ag, 0.1 Å from site 3, with like sites only 2.90 Å apart, 10 neighbours at 2.68–2.94 Å and the next at 3.47", "energy_from_the_grain_eV": -0.082, "k_mesh": [4, 4, 2], "energy_eV": -722575.6920095234, "stress_GPa": [[1.0079, -0.0, -0.0], [-0.0, -0.0575, 0.0043], [-0.0, 0.0043, -0.0152]], "total_site_moment_bohr_magnetons": 0.0, "start_made_by": "relaxation in the learned potential PET-OMat", "start_angstrom": {"symbols": ["Ag", "Ag", "Ag", "Ag", "Ag", "Ag", "Ag", "Ag", "Ag", "Ag", "Ag", "Ag", "Ag", "Ag", "Ag", "Ag", "Ag", "Ag", "Ag", "Ag", "Ag", "Ag", "Ag", "Ag", "Ag", "Ag", "Ag", "Ag", "Ag", "Ag", "Ag", "Ag", "Ag", "Ag", "Ag", "Ag", "Ag", "Ag", "Ag", "Ag", "Ag", "Ag", "Ag", "Ag", "Ag", "Ag", "Ag", "Ag", "Ag", "Ag", "Ag", "Ag", "Ag", "Ag", "Ag", "Ag", "Ag", "Ag", "Ag", "Ag", "Ag", "Ag", "Ag", "Li", "Ag", "Ag", "Ag", "Ag", "Ag", "Ag", "Ag", "Ag", "Ag", "Ag", "Ag", "Ag", "Ag", "Ag", "Ag", "Ag", "Ag", "Ag", "Ag", "Ag", "Ag", "Ag", "Ag", "Ag", "Ag", "Ag", "Ag", "Ag", "Ag", "Ag", "Ag", "Ag"], "cell": [[8.707596, 0.0, 0.0], [0.0, 8.707596, 0.0], [0.0, -0.87076, 22.539511]], "positions": [[0.722892, 5.163423, 16.986448], [2.173873, 0.859321, 18.212889], [0.721915, 3.193725, 18.871359], [2.173025, 5.676957, 19.402093], [0.722428, -0.652639, 20.140182], [2.173334, 1.75066, 20.922353], [0.720407, 4.218505, 21.526977], [2.173145, 6.643732, 22.168113], [0.724223, 1.191753, 0.425802], [2.172283, 3.625475, 1.055584], [0.721476, 6.085209, 1.667077], [2.179919, 8.491239, 2.462301], [0.723009, 2.153617, 3.184391], [2.172307, 4.637023, 3.71726], [0.729939, 6.975098, 4.372078], [2.181609, 2.646794, 5.589949], [2.173448, 7.523381, 16.386963], [0.722328, 1.278373, 15.787142], [2.173828, 3.650579, 15.054826], [0.722469, 6.082196, 14.316536], [2.173395, -0.18564, 13.68218], [0.722823, 2.220394, 13.017736], [2.174127, 4.638355, 12.287183], [0.72231, 7.060213, 11.61359], [2.174949, 0.767981, 10.947249], [0.721899, 3.192123, 10.278097], [2.176351, 5.60898, 9.545095], [0.727881, 8.014663, 8.880581], [2.183707, 1.732949, 8.238333], [0.721239, 4.168769, 7.515024], [2.180995, 6.563881, 6.790618], [0.734262, 0.303434, 6.191037], [3.624583, 5.164281, 16.98725], [5.075293, 0.859321, 18.212889], [3.624583, 3.193884, 18.871579], [5.076141, 5.676957, 19.402093], [3.624583, -0.653617, 20.139555], [5.075832, 1.75066, 20.922353], [3.624583, 4.219911, 21.526913], [5.076021, 6.643732, 22.168113], [3.624583, 1.193138, 0.423018], [5.076883, 3.625475, 1.055584], [3.624583, 6.088675, 1.669653], [5.069247, 8.491239, 2.462301], [3.624583, 2.169242, 3.173377], [5.076859, 4.637023, 3.71726], [3.624583, 6.976878, 4.395663], [5.067557, 2.646794, 5.589949], [5.075718, 7.523381, 16.386963], [3.624583, 1.278017, 15.784054], [5.075338, 3.650579, 15.054826], [3.624583, 6.081312, 14.316529], [5.075772, -0.18564, 13.68218], [3.624583, 2.221062, 13.012646], [5.075039, 4.638355, 12.287183], [3.624583, 7.060321, 11.614221], [5.074217, 0.767981, 10.947249], [3.624583, 3.190087, 10.267506], [5.072815, 5.60898, 9.545095], [3.624583, 8.024466, 8.857917], [5.065459, 1.732949, 8.238333], [3.624583, 4.17129, 7.503146], [5.068172, 6.563881, 6.790618], [3.624583, 0.325404, 6.111773], [6.526274, 5.163423, 16.986448], [7.978381, 0.859439, 18.21366], [6.527252, 3.193725, 18.871359], [7.978381, 5.678957, 19.39947], [6.526738, -0.652639, 20.140182], [7.978381, 1.749699, 20.923401], [6.528759, 4.218505, 21.526977], [7.978381, 6.644438, 22.165823], [6.524943, 1.191753, 0.425802], [7.978381, 3.616642, 1.062834], [6.52769, 6.085209, 1.667077], [7.978381, 8.485145, 2.448592], [6.526157, 2.153617, 3.184391], [7.978381, 4.641726, 3.722936], [6.519227, 6.975098, 4.372078], [7.978381, 2.652956, 5.591525], [7.978381, 7.521976, 16.390659], [6.526838, 1.278373, 15.787142], [7.978381, 3.6499, 15.05729], [6.526697, 6.082196, 14.316536], [7.978381, -0.186019, 13.6875], [6.526344, 2.220394, 13.017736], [7.978381, 4.639016, 12.294283], [6.526857, 7.060213, 11.61359], [7.978381, 0.766519, 10.954569], [6.527267, 3.192123, 10.278097], [7.978381, 5.609196, 9.549715], [6.521286, 8.014663, 8.880581], [7.978381, 1.740023, 8.259639], [6.527927, 4.168769, 7.515024], [7.978381, 6.543162, 6.786009], [6.514904, 0.303434, 6.191037]]}, "relaxed_by_dft_angstrom": {"symbols": ["Ag", "Ag", "Ag", "Ag", "Ag", "Ag", "Ag", "Ag", "Ag", "Ag", "Ag", "Ag", "Ag", "Ag", "Ag", "Ag", "Ag", "Ag", "Ag", "Ag", "Ag", "Ag", "Ag", "Ag", "Ag", "Ag", "Ag", "Ag", "Ag", "Ag", "Ag", "Ag", "Ag", "Ag", "Ag", "Ag", "Ag", "Ag", "Ag", "Ag", "Ag", "Ag", "Ag", "Ag", "Ag", "Ag", "Ag", "Ag", "Ag", "Ag", "Ag", "Ag", "Ag", "Ag", "Ag", "Ag", "Ag", "Ag", "Ag", "Ag", "Ag", "Ag", "Ag", "Li", "Ag", "Ag", "Ag", "Ag", "Ag", "Ag", "Ag", "Ag", "Ag", "Ag", "Ag", "Ag", "Ag", "Ag", "Ag", "Ag", "Ag", "Ag", "Ag", "Ag", "Ag", "Ag", "Ag", "Ag", "Ag", "Ag", "Ag", "Ag", "Ag", "Ag", "Ag", "Ag"], "cell": [[8.707596, 0.0, 0.0], [0.0, 8.707596, 0.0], [0.0, -0.87076, 22.539511]], "positions": [[0.722892, 5.163423, 16.986448], [2.173873, 0.859321, 18.212889], [0.721915, 3.193725, 18.871359], [2.173025, 5.676957, 19.402093], [0.722428, -0.652639, 20.140182], [2.173334, 1.75066, 20.922353], [0.720407, 4.218505, 21.526977], [2.173145, 6.643732, 22.168113], [0.724223, 1.191753, 0.425802], [2.172283, 3.625475, 1.055584], [0.721476, 6.085209, 1.667077], [2.179919, 8.491239, 2.462301], [0.723009, 2.153617, 3.184391], [2.172307, 4.637023, 3.71726], [0.729939, 6.975098, 4.372078], [2.181609, 2.646794, 5.589949], [2.173448, 7.523381, 16.386963], [0.722328, 1.278373, 15.787142], [2.173828, 3.650579, 15.054826], [0.722469, 6.082196, 14.316536], [2.173395, -0.18564, 13.68218], [0.722823, 2.220394, 13.017736], [2.174127, 4.638355, 12.287183], [0.72231, 7.060213, 11.61359], [2.174949, 0.767981, 10.947249], [0.721899, 3.192123, 10.278097], [2.176351, 5.60898, 9.545095], [0.727881, 8.014663, 8.880581], [2.183707, 1.732949, 8.238333], [0.721239, 4.168769, 7.515024], [2.180995, 6.563881, 6.790618], [0.734262, 0.303434, 6.191037], [3.624583, 5.164281, 16.98725], [5.075293, 0.859321, 18.212889], [3.624583, 3.193884, 18.871579], [5.076141, 5.676957, 19.402093], [3.624583, -0.653617, 20.139555], [5.075832, 1.75066, 20.922353], [3.624583, 4.219911, 21.526913], [5.076021, 6.643732, 22.168113], [3.624583, 1.193138, 0.423018], [5.076883, 3.625475, 1.055584], [3.624583, 6.088675, 1.669653], [5.069247, 8.491239, 2.462301], [3.624583, 2.169242, 3.173377], [5.076859, 4.637023, 3.71726], [3.624583, 6.976878, 4.395663], [5.067557, 2.646794, 5.589949], [5.075718, 7.523381, 16.386963], [3.624583, 1.278017, 15.784054], [5.075338, 3.650579, 15.054826], [3.624583, 6.081312, 14.316529], [5.075772, -0.18564, 13.68218], [3.624583, 2.221062, 13.012646], [5.075039, 4.638355, 12.287183], [3.624583, 7.060321, 11.614221], [5.074217, 0.767981, 10.947249], [3.624583, 3.190087, 10.267506], [5.072815, 5.60898, 9.545095], [3.624583, 8.024466, 8.857917], [5.065459, 1.732949, 8.238333], [3.624583, 4.17129, 7.503146], [5.068172, 6.563881, 6.790618], [3.624583, 0.325404, 6.111773], [6.526274, 5.163423, 16.986448], [7.978381, 0.859439, 18.21366], [6.527252, 3.193725, 18.871359], [7.978381, 5.678957, 19.39947], [6.526738, -0.652639, 20.140182], [7.978381, 1.749699, 20.923401], [6.528759, 4.218505, 21.526977], [7.978381, 6.644438, 22.165823], [6.524943, 1.191753, 0.425802], [7.978381, 3.616642, 1.062834], [6.52769, 6.085209, 1.667077], [7.978381, 8.485145, 2.448592], [6.526157, 2.153617, 3.184391], [7.978381, 4.641726, 3.722936], [6.519227, 6.975098, 4.372078], [7.978381, 2.652956, 5.591525], [7.978381, 7.521976, 16.390659], [6.526838, 1.278373, 15.787142], [7.978381, 3.6499, 15.05729], [6.526697, 6.082196, 14.316536], [7.978381, -0.186019, 13.6875], [6.526344, 2.220394, 13.017736], [7.978381, 4.639016, 12.294283], [6.526857, 7.060213, 11.61359], [7.978381, 0.766519, 10.954569], [6.527267, 3.192123, 10.278097], [7.978381, 5.609196, 9.549715], [6.521286, 8.014663, 8.880581], [7.978381, 1.740023, 8.259639], [6.527927, 4.168769, 7.515024], [7.978381, 6.543162, 6.786009], [6.514904, 0.303434, 6.191037]]}}, {"cell": "Σ9(221) tilt boundary with one Li", "site": "in place of one Ag, 0.0 Å from site 10, with like sites only 2.90 Å apart, 12 neighbours at 2.77–2.94 Å and the next at 4.04", "energy_from_the_grain_eV": -0.043, "k_mesh": [4, 4, 2], "energy_eV": -722575.6535143352, "stress_GPa": [[1.0348, -0.0, -0.0], [-0.0, -0.0513, -0.0158], [-0.0, -0.0158, -0.0585]], "total_site_moment_bohr_magnetons": 0.0, "start_made_by": "relaxation in the learned potential PET-OMat", "start_angstrom": {"symbols": ["Ag", "Ag", "Ag", "Ag", "Ag", "Ag", "Ag", "Ag", "Ag", "Ag", "Ag", "Ag", "Ag", "Ag", "Ag", "Ag", "Ag", "Ag", "Ag", "Ag", "Ag", "Ag", "Ag", "Ag", "Ag", "Ag", "Ag", "Ag", "Ag", "Ag", "Ag", "Ag", "Ag", "Ag", "Ag", "Ag", "Ag", "Ag", "Ag", "Ag", "Ag", "Ag", "Ag", "Ag", "Ag", "Ag", "Ag", "Ag", "Ag", "Ag", "Ag", "Ag", "Ag", "Ag", "Ag", "Ag", "Ag", "Ag", "Ag", "Ag", "Ag", "Ag", "Ag", "Ag", "Ag", "Ag", "Ag", "Ag", "Ag", "Ag", "Ag", "Ag", "Ag", "Li", "Ag", "Ag", "Ag", "Ag", "Ag", "Ag", "Ag", "Ag", "Ag", "Ag", "Ag", "Ag", "Ag", "Ag", "Ag", "Ag", "Ag", "Ag", "Ag", "Ag", "Ag", "Ag"], "cell": [[8.707596, 0.0, 0.0], [0.0, 8.707596, 0.0], [0.0, -0.87076, 22.539511]], "positions": [[0.721265, 5.161026, 16.990481], [2.172754, 0.864188, 18.215154], [0.720386, 3.197332, 18.880897], [2.17404, 5.684816, 19.397982], [0.720107, -0.646878, 20.142554], [2.166463, 1.753206, 20.926231], [0.713278, 4.20714, 21.540322], [2.174899, 6.637253, 22.160176], [0.713652, 1.204983, 0.421921], [2.153181, 3.617063, 1.051694], [0.717828, 6.077843, 1.653404], [2.175154, 8.489975, 2.44325], [0.718722, 2.151258, 3.168818], [2.165113, 4.631015, 3.697043], [0.716113, 6.960393, 4.358048], [2.175434, 2.66741, 5.587611], [2.173523, 7.522276, 16.394376], [0.722264, 1.277911, 15.789415], [2.173053, 3.649833, 15.059364], [0.722109, 6.082106, 14.321158], [2.173109, -0.186117, 13.689292], [0.722049, 2.220343, 13.02097], [2.173204, 4.637792, 12.293928], [0.721921, 7.060971, 11.618914], [2.173505, 0.768703, 10.955315], [0.721635, 3.190859, 10.278375], [2.173033, 5.609528, 9.552899], [0.72223, 8.016554, 8.885078], [2.172657, 1.745591, 8.252863], [0.721787, 4.179239, 7.514511], [2.172088, 6.549688, 6.782675], [0.721504, 0.304556, 6.175342], [3.624583, 5.162147, 16.987245], [5.076412, 0.864188, 18.215154], [3.624583, 3.196264, 18.875465], [5.075126, 5.684816, 19.397982], [3.624583, -0.646343, 20.140922], [5.082703, 1.753206, 20.926231], [3.624583, 4.212074, 21.526367], [5.074267, 6.637253, 22.160176], [3.624583, 1.193299, 0.418214], [5.095985, 3.617063, 1.051694], [3.624583, 6.080767, 1.657876], [5.074012, 8.489975, 2.44325], [3.624583, 2.162339, 3.170944], [5.084053, 4.631015, 3.697043], [3.624583, 6.962518, 4.360685], [5.073732, 2.66741, 5.587611], [5.075643, 7.522276, 16.394376], [3.624583, 1.277832, 15.789071], [5.076113, 3.649833, 15.059364], [3.624583, 6.081911, 14.319843], [5.076057, -0.186117, 13.689292], [3.624583, 2.220791, 13.020563], [5.075962, 4.637792, 12.293928], [3.624583, 7.061067, 11.618463], [5.075661, 0.768703, 10.955315], [3.624583, 3.191481, 10.277608], [5.076133, 5.609528, 9.552899], [3.624583, 8.014929, 8.88314], [5.076509, 1.745591, 8.252863], [3.624583, 4.181067, 7.515959], [5.077078, 6.549688, 6.782675], [3.624583, 0.305422, 6.177521], [6.527901, 5.161026, 16.990481], [7.978381, 0.863833, 18.214193], [6.52878, 3.197332, 18.880897], [7.978381, 5.681328, 19.405789], [6.529059, -0.646878, 20.142554], [7.978381, 1.761412, 20.945741], [6.535888, 4.20714, 21.540322], [7.978381, 6.638617, 22.164861], [6.535514, 1.204983, 0.421921], [7.978381, 3.613761, 1.073948], [6.531338, 6.077843, 1.653404], [7.978381, 8.491687, 2.437784], [6.530444, 2.151258, 3.168818], [7.978381, 4.617022, 3.658852], [6.533053, 6.960393, 4.358048], [7.978381, 2.673251, 5.577181], [7.978381, 7.521937, 16.393578], [6.526902, 1.277911, 15.789415], [7.978381, 3.650087, 15.058624], [6.527057, 6.082106, 14.321158], [7.978381, -0.185623, 13.688947], [6.527117, 2.220343, 13.02097], [7.978381, 4.638213, 12.294319], [6.527245, 7.060971, 11.618914], [7.978381, 0.769697, 10.953274], [6.527531, 3.190859, 10.278375], [7.978381, 5.609068, 9.55348], [6.526936, 8.016554, 8.885078], [7.978381, 1.747843, 8.246163], [6.527379, 4.179239, 7.514511], [7.978381, 6.552783, 6.790046], [6.527663, 0.304556, 6.175342]]}, "relaxed_by_dft_angstrom": {"symbols": ["Ag", "Ag", "Ag", "Ag", "Ag", "Ag", "Ag", "Ag", "Ag", "Ag", "Ag", "Ag", "Ag", "Ag", "Ag", "Ag", "Ag", "Ag", "Ag", "Ag", "Ag", "Ag", "Ag", "Ag", "Ag", "Ag", "Ag", "Ag", "Ag", "Ag", "Ag", "Ag", "Ag", "Ag", "Ag", "Ag", "Ag", "Ag", "Ag", "Ag", "Ag", "Ag", "Ag", "Ag", "Ag", "Ag", "Ag", "Ag", "Ag", "Ag", "Ag", "Ag", "Ag", "Ag", "Ag", "Ag", "Ag", "Ag", "Ag", "Ag", "Ag", "Ag", "Ag", "Ag", "Ag", "Ag", "Ag", "Ag", "Ag", "Ag", "Ag", "Ag", "Ag", "Li", "Ag", "Ag", "Ag", "Ag", "Ag", "Ag", "Ag", "Ag", "Ag", "Ag", "Ag", "Ag", "Ag", "Ag", "Ag", "Ag", "Ag", "Ag", "Ag", "Ag", "Ag", "Ag"], "cell": [[8.707596, 0.0, 0.0], [0.0, 8.707596, 0.0], [0.0, -0.87076, 22.539511]], "positions": [[0.721265, 5.161026, 16.990481], [2.172754, 0.864188, 18.215154], [0.720386, 3.197332, 18.880897], [2.17404, 5.684816, 19.397982], [0.720107, -0.646878, 20.142554], [2.166463, 1.753206, 20.926231], [0.713278, 4.20714, 21.540322], [2.174899, 6.637253, 22.160176], [0.713652, 1.204983, 0.421921], [2.153181, 3.617063, 1.051694], [0.717828, 6.077843, 1.653404], [2.175154, 8.489975, 2.44325], [0.718722, 2.151258, 3.168818], [2.165113, 4.631015, 3.697043], [0.716113, 6.960393, 4.358048], [2.175434, 2.66741, 5.587611], [2.173523, 7.522276, 16.394376], [0.722264, 1.277911, 15.789415], [2.173053, 3.649833, 15.059364], [0.722109, 6.082106, 14.321158], [2.173109, -0.186117, 13.689292], [0.722049, 2.220343, 13.02097], [2.173204, 4.637792, 12.293928], [0.721921, 7.060971, 11.618914], [2.173505, 0.768703, 10.955315], [0.721635, 3.190859, 10.278375], [2.173033, 5.609528, 9.552899], [0.72223, 8.016554, 8.885078], [2.172657, 1.745591, 8.252863], [0.721787, 4.179239, 7.514511], [2.172088, 6.549688, 6.782675], [0.721504, 0.304556, 6.175342], [3.624583, 5.162147, 16.987245], [5.076412, 0.864188, 18.215154], [3.624583, 3.196264, 18.875465], [5.075126, 5.684816, 19.397982], [3.624583, -0.646343, 20.140922], [5.082703, 1.753206, 20.926231], [3.624583, 4.212074, 21.526367], [5.074267, 6.637253, 22.160176], [3.624583, 1.193299, 0.418214], [5.095985, 3.617063, 1.051694], [3.624583, 6.080767, 1.657876], [5.074012, 8.489975, 2.44325], [3.624583, 2.162339, 3.170944], [5.084053, 4.631015, 3.697043], [3.624583, 6.962518, 4.360685], [5.073732, 2.66741, 5.587611], [5.075643, 7.522276, 16.394376], [3.624583, 1.277832, 15.789071], [5.076113, 3.649833, 15.059364], [3.624583, 6.081911, 14.319843], [5.076057, -0.186117, 13.689292], [3.624583, 2.220791, 13.020563], [5.075962, 4.637792, 12.293928], [3.624583, 7.061067, 11.618463], [5.075661, 0.768703, 10.955315], [3.624583, 3.191481, 10.277608], [5.076133, 5.609528, 9.552899], [3.624583, 8.014929, 8.88314], [5.076509, 1.745591, 8.252863], [3.624583, 4.181067, 7.515959], [5.077078, 6.549688, 6.782675], [3.624583, 0.305422, 6.177521], [6.527901, 5.161026, 16.990481], [7.978381, 0.863833, 18.214193], [6.52878, 3.197332, 18.880897], [7.978381, 5.681328, 19.405789], [6.529059, -0.646878, 20.142554], [7.978381, 1.761412, 20.945741], [6.535888, 4.20714, 21.540322], [7.978381, 6.638617, 22.164861], [6.535514, 1.204983, 0.421921], [7.978381, 3.613761, 1.073948], [6.531338, 6.077843, 1.653404], [7.978381, 8.491687, 2.437784], [6.530444, 2.151258, 3.168818], [7.978381, 4.617022, 3.658852], [6.533053, 6.960393, 4.358048], [7.978381, 2.673251, 5.577181], [7.978381, 7.521937, 16.393578], [6.526902, 1.277911, 15.789415], [7.978381, 3.650087, 15.058624], [6.527057, 6.082106, 14.321158], [7.978381, -0.185623, 13.688947], [6.527117, 2.220343, 13.02097], [7.978381, 4.638213, 12.294319], [6.527245, 7.060971, 11.618914], [7.978381, 0.769697, 10.953274], [6.527531, 3.190859, 10.278375], [7.978381, 5.609068, 9.55348], [6.526936, 8.016554, 8.885078], [7.978381, 1.747843, 8.246163], [6.527379, 4.179239, 7.514511], [7.978381, 6.552783, 6.790046], [6.527663, 0.304556, 6.175342]]}}, {"cell": "Σ9(221) tilt boundary with one Li", "site": "in place of one Ag, 0.0 Å from site 9, with like sites only 2.90 Å apart, 12 neighbours at 2.84–2.96 Å and the next at 4.00", "energy_from_the_grain_eV": 0.003, "k_mesh": [4, 4, 2], "energy_eV": -722575.607602708, "stress_GPa": [[1.0468, -0.0, -0.0], [-0.0, -0.0378, 0.0004], [-0.0, 0.0004, -0.0434]], "total_site_moment_bohr_magnetons": 0.0, "start_made_by": "relaxation in the learned potential PET-OMat", "start_angstrom": {"symbols": ["Ag", "Ag", "Ag", "Ag", "Ag", "Ag", "Ag", "Ag", "Li", "Ag", "Ag", "Ag", "Ag", "Ag", "Ag", "Ag", "Ag", "Ag", "Ag", "Ag", "Ag", "Ag", "Ag", "Ag", "Ag", "Ag", "Ag", "Ag", "Ag", "Ag", "Ag", "Ag", "Ag", "Ag", "Ag", "Ag", "Ag", "Ag", "Ag", "Ag", "Ag", "Ag", "Ag", "Ag", "Ag", "Ag", "Ag", "Ag", "Ag", "Ag", "Ag", "Ag", "Ag", "Ag", "Ag", "Ag", "Ag", "Ag", "Ag", "Ag", "Ag", "Ag", "Ag", "Ag", "Ag", "Ag", "Ag", "Ag", "Ag", "Ag", "Ag", "Ag", "Ag", "Ag", "Ag", "Ag", "Ag", "Ag", "Ag", "Ag", "Ag", "Ag", "Ag", "Ag", "Ag", "Ag", "Ag", "Ag", "Ag", "Ag", "Ag", "Ag", "Ag", "Ag", "Ag", "Ag"], "cell": [[8.707596, 0.0, 0.0], [0.0, 8.707596, 0.0], [0.0, -0.87076, 22.539511]], "positions": [[0.722051, 5.166762, 16.99402], [2.172779, 0.860803, 18.218327], [0.722051, 3.19398, 18.87651], [2.17339, 5.671965, 19.409739], [0.722051, -0.653048, 20.143497], [2.163954, 1.74106, 20.930781], [0.722051, 4.202504, 21.53506], [2.166407, 6.646872, 22.162688], [0.722051, 1.181095, 0.401002], [2.163038, 3.597981, 1.054462], [0.722051, 6.088105, 1.655022], [2.159298, 8.500197, 2.412227], [0.722051, 2.150909, 3.162113], [2.171227, 4.640462, 3.707346], [0.722051, 6.985965, 4.350947], [2.174439, 2.663032, 5.585416], [2.172438, 7.525617, 16.392704], [0.722051, 1.281777, 15.792884], [2.173398, 3.653996, 15.063156], [0.722051, 6.08324, 14.321774], [2.173145, -0.184102, 13.689971], [0.722051, 2.222681, 13.024768], [2.173268, 4.639153, 12.295014], [0.722051, 7.060094, 11.618528], [2.173259, 0.769694, 10.958038], [0.722051, 3.192052, 10.280936], [2.173316, 5.60776, 9.549782], [0.722051, 8.013432, 8.887173], [2.173681, 1.747642, 8.256775], [0.722051, 4.176983, 7.512082], [2.172304, 6.548827, 6.779376], [0.722051, 0.306389, 6.1889], [3.623461, 5.170751, 16.991984], [5.075849, 0.854325, 18.217894], [3.628072, 3.193525, 18.866687], [5.075849, 5.679156, 19.406033], [3.617982, -0.651974, 20.146621], [5.075849, 1.743213, 20.92013], [3.626503, 4.203964, 21.527775], [5.075849, 6.640705, 22.161735], [3.605469, 1.190858, 0.411761], [5.075849, 3.613785, 1.053038], [3.624905, 6.088545, 1.657727], [5.075849, 8.494073, 2.433745], [3.616316, 2.154519, 3.165606], [5.075849, 4.638375, 3.704667], [3.624369, 6.976648, 4.357998], [5.075849, 2.660107, 5.577686], [5.075849, 7.524609, 16.391015], [3.624097, 1.280783, 15.793068], [5.075849, 3.653549, 15.064578], [3.624539, 6.083893, 14.320055], [5.075849, -0.18414, 13.690662], [3.624506, 2.222922, 13.024951], [5.075849, 4.638568, 12.295194], [3.624798, 7.060876, 11.618192], [5.075849, 0.769646, 10.958278], [3.624443, 3.192262, 10.280303], [5.075849, 5.607812, 9.551753], [3.624352, 8.014892, 8.886912], [5.075849, 1.748016, 8.255011], [3.626056, 4.177919, 7.510884], [5.075849, 6.550461, 6.784888], [3.624418, 0.30516, 6.186305], [6.528237, 5.170751, 16.991984], [7.978919, 0.860803, 18.218327], [6.523626, 3.193525, 18.866687], [7.978308, 5.671965, 19.409739], [6.533716, -0.651974, 20.146621], [7.987744, 1.74106, 20.930781], [6.525195, 4.203964, 21.527775], [7.985291, 6.646872, 22.162688], [6.546229, 1.190858, 0.411761], [7.98866, 3.597981, 1.054462], [6.526793, 6.088545, 1.657727], [7.9924, 8.500197, 2.412227], [6.535382, 2.154519, 3.165606], [7.980471, 4.640462, 3.707346], [6.527329, 6.976648, 4.357998], [7.977259, 2.663032, 5.585416], [7.97926, 7.525617, 16.392704], [6.527601, 1.280783, 15.793068], [7.9783, 3.653996, 15.063156], [6.527159, 6.083893, 14.320055], [7.978553, -0.184102, 13.689971], [6.527192, 2.222922, 13.024951], [7.97843, 4.639153, 12.295014], [6.5269, 7.060876, 11.618192], [7.978439, 0.769694, 10.958038], [6.527255, 3.192262, 10.280303], [7.978382, 5.60776, 9.549782], [6.527346, 8.014892, 8.886912], [7.978018, 1.747642, 8.256775], [6.525642, 4.177919, 7.510884], [7.979394, 6.548827, 6.779376], [6.52728, 0.30516, 6.186305]]}, "relaxed_by_dft_angstrom": {"symbols": ["Ag", "Ag", "Ag", "Ag", "Ag", "Ag", "Ag", "Ag", "Li", "Ag", "Ag", "Ag", "Ag", "Ag", "Ag", "Ag", "Ag", "Ag", "Ag", "Ag", "Ag", "Ag", "Ag", "Ag", "Ag", "Ag", "Ag", "Ag", "Ag", "Ag", "Ag", "Ag", "Ag", "Ag", "Ag", "Ag", "Ag", "Ag", "Ag", "Ag", "Ag", "Ag", "Ag", "Ag", "Ag", "Ag", "Ag", "Ag", "Ag", "Ag", "Ag", "Ag", "Ag", "Ag", "Ag", "Ag", "Ag", "Ag", "Ag", "Ag", "Ag", "Ag", "Ag", "Ag", "Ag", "Ag", "Ag", "Ag", "Ag", "Ag", "Ag", "Ag", "Ag", "Ag", "Ag", "Ag", "Ag", "Ag", "Ag", "Ag", "Ag", "Ag", "Ag", "Ag", "Ag", "Ag", "Ag", "Ag", "Ag", "Ag", "Ag", "Ag", "Ag", "Ag", "Ag", "Ag"], "cell": [[8.707596, 0.0, 0.0], [0.0, 8.707596, 0.0], [0.0, -0.87076, 22.539511]], "positions": [[0.722051, 5.166762, 16.99402], [2.172779, 0.860803, 18.218327], [0.722051, 3.19398, 18.87651], [2.17339, 5.671965, 19.409739], [0.722051, -0.653048, 20.143497], [2.163954, 1.74106, 20.930781], [0.722051, 4.202504, 21.53506], [2.166407, 6.646872, 22.162688], [0.722051, 1.181095, 0.401002], [2.163038, 3.597981, 1.054462], [0.722051, 6.088105, 1.655022], [2.159298, 8.500197, 2.412227], [0.722051, 2.150909, 3.162113], [2.171227, 4.640462, 3.707346], [0.722051, 6.985965, 4.350947], [2.174439, 2.663032, 5.585416], [2.172438, 7.525617, 16.392704], [0.722051, 1.281777, 15.792884], [2.173398, 3.653996, 15.063156], [0.722051, 6.08324, 14.321774], [2.173145, -0.184102, 13.689971], [0.722051, 2.222681, 13.024768], [2.173268, 4.639153, 12.295014], [0.722051, 7.060094, 11.618528], [2.173259, 0.769694, 10.958038], [0.722051, 3.192052, 10.280936], [2.173316, 5.60776, 9.549782], [0.722051, 8.013432, 8.887173], [2.173681, 1.747642, 8.256775], [0.722051, 4.176983, 7.512082], [2.172304, 6.548827, 6.779376], [0.722051, 0.306389, 6.1889], [3.623461, 5.170751, 16.991984], [5.075849, 0.854325, 18.217894], [3.628072, 3.193525, 18.866687], [5.075849, 5.679156, 19.406033], [3.617982, -0.651974, 20.146621], [5.075849, 1.743213, 20.92013], [3.626503, 4.203964, 21.527775], [5.075849, 6.640705, 22.161735], [3.605469, 1.190858, 0.411761], [5.075849, 3.613785, 1.053038], [3.624905, 6.088545, 1.657727], [5.075849, 8.494073, 2.433745], [3.616316, 2.154519, 3.165606], [5.075849, 4.638375, 3.704667], [3.624369, 6.976648, 4.357998], [5.075849, 2.660107, 5.577686], [5.075849, 7.524609, 16.391015], [3.624097, 1.280783, 15.793068], [5.075849, 3.653549, 15.064578], [3.624539, 6.083893, 14.320055], [5.075849, -0.18414, 13.690662], [3.624506, 2.222922, 13.024951], [5.075849, 4.638568, 12.295194], [3.624798, 7.060876, 11.618192], [5.075849, 0.769646, 10.958278], [3.624443, 3.192262, 10.280303], [5.075849, 5.607812, 9.551753], [3.624352, 8.014892, 8.886912], [5.075849, 1.748016, 8.255011], [3.626056, 4.177919, 7.510884], [5.075849, 6.550461, 6.784888], [3.624418, 0.30516, 6.186305], [6.528237, 5.170751, 16.991984], [7.978919, 0.860803, 18.218327], [6.523626, 3.193525, 18.866687], [7.978308, 5.671965, 19.409739], [6.533716, -0.651974, 20.146621], [7.987744, 1.74106, 20.930781], [6.525195, 4.203964, 21.527775], [7.985291, 6.646872, 22.162688], [6.546229, 1.190858, 0.411761], [7.98866, 3.597981, 1.054462], [6.526793, 6.088545, 1.657727], [7.9924, 8.500197, 2.412227], [6.535382, 2.154519, 3.165606], [7.980471, 4.640462, 3.707346], [6.527329, 6.976648, 4.357998], [7.977259, 2.663032, 5.585416], [7.97926, 7.525617, 16.392704], [6.527601, 1.280783, 15.793068], [7.9783, 3.653996, 15.063156], [6.527159, 6.083893, 14.320055], [7.978553, -0.184102, 13.689971], [6.527192, 2.222922, 13.024951], [7.97843, 4.639153, 12.295014], [6.5269, 7.060876, 11.618192], [7.978439, 0.769694, 10.958038], [6.527255, 3.192262, 10.280303], [7.978382, 5.60776, 9.549782], [6.527346, 8.014892, 8.886912], [7.978018, 1.747642, 8.256775], [6.525642, 4.177919, 7.510884], [7.979394, 6.548827, 6.779376], [6.52728, 0.30516, 6.186305]]}}, {"cell": "Σ9(221) tilt boundary with one Li", "site": "interstitial, with like sites only 2.89 Å apart, 8 neighbours at 2.39–2.65 Å and the next at 3.56", "energy_from_the_grain_eV": 0.244, "k_mesh": [4, 4, 2], "energy_eV": -730179.2743478566, "stress_GPa": [[0.598, -0.0, -0.0], [-0.0, -0.7119, -0.008], [-0.0, -0.008, -0.9974]], "total_site_moment_bohr_magnetons": 0.0, "start_made_by": "relaxation in the learned potential PET-OMat", "start_angstrom": {"symbols": ["Ag", "Ag", "Ag", "Ag", "Ag", "Ag", "Ag", "Ag", "Ag", "Ag", "Ag", "Ag", "Ag", "Ag", "Ag", "Ag", "Ag", "Ag", "Ag", "Ag", "Ag", "Ag", "Ag", "Ag", "Ag", "Ag", "Ag", "Ag", "Ag", "Ag", "Ag", "Ag", "Ag", "Ag", "Ag", "Ag", "Ag", "Ag", "Ag", "Ag", "Ag", "Ag", "Ag", "Ag", "Ag", "Ag", "Ag", "Ag", "Ag", "Ag", "Ag", "Ag", "Ag", "Ag", "Ag", "Ag", "Ag", "Ag", "Ag", "Ag", "Ag", "Ag", "Ag", "Ag", "Ag", "Ag", "Ag", "Ag", "Ag", "Ag", "Ag", "Ag", "Ag", "Ag", "Ag", "Ag", "Ag", "Ag", "Ag", "Ag", "Ag", "Ag", "Ag", "Ag", "Ag", "Ag", "Ag", "Ag", "Ag", "Ag", "Ag", "Ag", "Ag", "Ag", "Ag", "Ag", "Li"], "cell": [[8.707596, 0.0, 0.0], [0.0, 8.707596, 0.0], [0.0, -0.87076, 22.539511]], "positions": [[0.73014, 5.167507, 16.991168], [2.146076, 0.894513, 18.200589], [0.776679, 3.229696, 19.02919], [2.183294, 5.701053, 19.410594], [0.73473, -0.661561, 20.172964], [2.186184, 1.73064, 20.961512], [0.722774, 4.237522, 21.606092], [2.183567, 6.649142, 22.178454], [0.722924, 1.191979, 0.44652], [2.176144, 3.617352, 1.082692], [0.722881, 6.096425, 1.694931], [2.174094, 8.489911, 2.463123], [0.723648, 2.157569, 3.193907], [2.173293, 4.640451, 3.730951], [0.724639, 6.975241, 4.374469], [2.176691, 2.660542, 5.593974], [2.18679, 7.51958, 16.404732], [0.722123, 1.219501, 15.709773], [2.149833, 3.628113, 15.063924], [0.737385, 6.108024, 14.299101], [2.18885, -0.20552, 13.665267], [0.736597, 2.196696, 12.955084], [2.167813, 4.62855, 12.292879], [0.731072, 7.064016, 11.585959], [2.183107, 0.757288, 10.935744], [0.727538, 3.187581, 10.247084], [2.172392, 5.599811, 9.544658], [0.725881, 8.013976, 8.865312], [2.177383, 1.742536, 8.250593], [0.723618, 4.177854, 7.497376], [2.174442, 6.545024, 6.785196], [0.723454, 0.309612, 6.178978], [3.624113, 5.142905, 16.989533], [5.10215, 0.894513, 18.200589], [3.624113, 3.194953, 18.894478], [5.064932, 5.701053, 19.410594], [3.624113, -0.633043, 20.116963], [5.062041, 1.73064, 20.961512], [3.624113, 4.214866, 21.538745], [5.064658, 6.649142, 22.178454], [3.624113, 1.183921, 0.447315], [5.072082, 3.617352, 1.082692], [3.624113, 6.082492, 1.674897], [5.074132, 8.489911, 2.463123], [3.624113, 2.156728, 3.191317], [5.074933, 4.640451, 3.730951], [3.624113, 6.971588, 4.370328], [5.071535, 2.660542, 5.593974], [5.061436, 7.51958, 16.404732], [3.624113, 1.270703, 15.78261], [5.098393, 3.628113, 15.063924], [3.624113, 6.054045, 14.32661], [5.059376, -0.20552, 13.665267], [3.624113, 2.216773, 13.022505], [5.080412, 4.62855, 12.292879], [3.624113, 7.03681, 11.609858], [5.065119, 0.757288, 10.935744], [3.624113, 3.188115, 10.282081], [5.075834, 5.599811, 9.544658], [3.624113, 8.00285, 8.878441], [5.070842, 1.742536, 8.250593], [3.624113, 4.175749, 7.515649], [5.073784, 6.545024, 6.785196], [3.624113, 0.302728, 6.18435], [6.518086, 5.167507, 16.991168], [7.977911, 0.775315, 18.263515], [6.471547, 3.229696, 19.02919], [7.977911, 5.682562, 19.413776], [6.513496, -0.661561, 20.172964], [7.977911, 1.741924, 20.959531], [6.525452, 4.237522, 21.606092], [7.977911, 6.654803, 22.188327], [6.525302, 1.191979, 0.44652], [7.977911, 3.61587, 1.091833], [6.525345, 6.096425, 1.694931], [7.977911, 8.496274, 2.468295], [6.524578, 2.157569, 3.193907], [7.977911, 4.64426, 3.734797], [6.523587, 6.975241, 4.374469], [7.977911, 2.660324, 5.589073], [7.977911, 7.513285, 16.361212], [6.526103, 1.219501, 15.709773], [7.977911, 3.733776, 14.785711], [6.51084, 6.108024, 14.299101], [7.977911, -0.200907, 13.629225], [6.511629, 2.196696, 12.955084], [7.977911, 4.67806, 12.179803], [6.517154, 7.064016, 11.585959], [7.977911, 0.761816, 10.91539], [6.520688, 3.187581, 10.247084], [7.977911, 5.617636, 9.503613], [6.522345, 8.013976, 8.865312], [7.977911, 1.74549, 8.24058], [6.524608, 4.177854, 7.497376], [7.977911, 6.549462, 6.772946], [6.524772, 0.309612, 6.178978], [7.977911, 2.961665, 17.046816]]}, "relaxed_by_dft_angstrom": {"symbols": ["Ag", "Ag", "Ag", "Ag", "Ag", "Ag", "Ag", "Ag", "Ag", "Ag", "Ag", "Ag", "Ag", "Ag", "Ag", "Ag", "Ag", "Ag", "Ag", "Ag", "Ag", "Ag", "Ag", "Ag", "Ag", "Ag", "Ag", "Ag", "Ag", "Ag", "Ag", "Ag", "Ag", "Ag", "Ag", "Ag", "Ag", "Ag", "Ag", "Ag", "Ag", "Ag", "Ag", "Ag", "Ag", "Ag", "Ag", "Ag", "Ag", "Ag", "Ag", "Ag", "Ag", "Ag", "Ag", "Ag", "Ag", "Ag", "Ag", "Ag", "Ag", "Ag", "Ag", "Ag", "Ag", "Ag", "Ag", "Ag", "Ag", "Ag", "Ag", "Ag", "Ag", "Ag", "Ag", "Ag", "Ag", "Ag", "Ag", "Ag", "Ag", "Ag", "Ag", "Ag", "Ag", "Ag", "Ag", "Ag", "Ag", "Ag", "Ag", "Ag", "Ag", "Ag", "Ag", "Ag", "Li"], "cell": [[8.707596, 0.0, 0.0], [0.0, 8.707596, 0.0], [0.0, -0.87076, 22.539511]], "positions": [[0.73014, 5.167507, 16.991168], [2.146076, 0.894513, 18.200589], [0.776679, 3.229696, 19.02919], [2.183294, 5.701053, 19.410594], [0.73473, -0.661561, 20.172964], [2.186184, 1.73064, 20.961512], [0.722774, 4.237522, 21.606092], [2.183567, 6.649142, 22.178454], [0.722924, 1.191979, 0.44652], [2.176144, 3.617352, 1.082692], [0.722881, 6.096425, 1.694931], [2.174094, 8.489911, 2.463123], [0.723648, 2.157569, 3.193907], [2.173293, 4.640451, 3.730951], [0.724639, 6.975241, 4.374469], [2.176691, 2.660542, 5.593974], [2.18679, 7.51958, 16.404732], [0.722123, 1.219501, 15.709773], [2.149833, 3.628113, 15.063924], [0.737385, 6.108024, 14.299101], [2.18885, -0.20552, 13.665267], [0.736597, 2.196696, 12.955084], [2.167813, 4.62855, 12.292879], [0.731072, 7.064016, 11.585959], [2.183107, 0.757288, 10.935744], [0.727538, 3.187581, 10.247084], [2.172392, 5.599811, 9.544658], [0.725881, 8.013976, 8.865312], [2.177383, 1.742536, 8.250593], [0.723618, 4.177854, 7.497376], [2.174442, 6.545024, 6.785196], [0.723454, 0.309612, 6.178978], [3.624113, 5.142905, 16.989533], [5.10215, 0.894513, 18.200589], [3.624113, 3.194953, 18.894478], [5.064932, 5.701053, 19.410594], [3.624113, -0.633043, 20.116963], [5.062041, 1.73064, 20.961512], [3.624113, 4.214866, 21.538745], [5.064658, 6.649142, 22.178454], [3.624113, 1.183921, 0.447315], [5.072082, 3.617352, 1.082692], [3.624113, 6.082492, 1.674897], [5.074132, 8.489911, 2.463123], [3.624113, 2.156728, 3.191317], [5.074933, 4.640451, 3.730951], [3.624113, 6.971588, 4.370328], [5.071535, 2.660542, 5.593974], [5.061436, 7.51958, 16.404732], [3.624113, 1.270703, 15.78261], [5.098393, 3.628113, 15.063924], [3.624113, 6.054045, 14.32661], [5.059376, -0.20552, 13.665267], [3.624113, 2.216773, 13.022505], [5.080412, 4.62855, 12.292879], [3.624113, 7.03681, 11.609858], [5.065119, 0.757288, 10.935744], [3.624113, 3.188115, 10.282081], [5.075834, 5.599811, 9.544658], [3.624113, 8.00285, 8.878441], [5.070842, 1.742536, 8.250593], [3.624113, 4.175749, 7.515649], [5.073784, 6.545024, 6.785196], [3.624113, 0.302728, 6.18435], [6.518086, 5.167507, 16.991168], [7.977911, 0.775315, 18.263515], [6.471547, 3.229696, 19.02919], [7.977911, 5.682562, 19.413776], [6.513496, -0.661561, 20.172964], [7.977911, 1.741924, 20.959531], [6.525452, 4.237522, 21.606092], [7.977911, 6.654803, 22.188327], [6.525302, 1.191979, 0.44652], [7.977911, 3.61587, 1.091833], [6.525345, 6.096425, 1.694931], [7.977911, 8.496274, 2.468295], [6.524578, 2.157569, 3.193907], [7.977911, 4.64426, 3.734797], [6.523587, 6.975241, 4.374469], [7.977911, 2.660324, 5.589073], [7.977911, 7.513285, 16.361212], [6.526103, 1.219501, 15.709773], [7.977911, 3.733776, 14.785711], [6.51084, 6.108024, 14.299101], [7.977911, -0.200907, 13.629225], [6.511629, 2.196696, 12.955084], [7.977911, 4.67806, 12.179803], [6.517154, 7.064016, 11.585959], [7.977911, 0.761816, 10.91539], [6.520688, 3.187581, 10.247084], [7.977911, 5.617636, 9.503613], [6.522345, 8.013976, 8.865312], [7.977911, 1.74549, 8.24058], [6.524608, 4.177854, 7.497376], [7.977911, 6.549462, 6.772946], [6.524772, 0.309612, 6.178978], [7.977911, 2.961665, 17.046816]]}}, {"cell": "clean Σ5(100) twist boundary", "dft_version": "0.2.0", "k_mesh": [4, 4, 2], "energy_eV": -760389.0121489483, "stress_GPa": [[1.06, -0.0286, 0.0035], [-0.0286, 1.1029, 0.0017], [0.0035, 0.0017, 0.3469]], "total_site_moment_bohr_magnetons": 0.0, "start_made_by": "relaxation in the learned potential PET-OMat", "start_angstrom": {"symbols": ["Ag", "Ag", "Ag", "Ag", "Ag", "Ag", "Ag", "Ag", "Ag", "Ag", "Ag", "Ag", "Ag", "Ag", "Ag", "Ag", "Ag", "Ag", "Ag", "Ag", "Ag", "Ag", "Ag", "Ag", "Ag", "Ag", "Ag", "Ag", "Ag", "Ag", "Ag", "Ag", "Ag", "Ag", "Ag", "Ag", "Ag", "Ag", "Ag", "Ag", "Ag", "Ag", "Ag", "Ag", "Ag", "Ag", "Ag", "Ag", "Ag", "Ag", "Ag", "Ag", "Ag", "Ag", "Ag", "Ag", "Ag", "Ag", "Ag", "Ag", "Ag", "Ag", "Ag", "Ag", "Ag", "Ag", "Ag", "Ag", "Ag", "Ag", "Ag", "Ag", "Ag", "Ag", "Ag", "Ag", "Ag", "Ag", "Ag", "Ag", "Ag", "Ag", "Ag", "Ag", "Ag", "Ag", "Ag", "Ag", "Ag", "Ag", "Ag", "Ag", "Ag", "Ag", "Ag", "Ag", "Ag", "Ag", "Ag", "Ag"], "cell": [[8.707596, -2.902532, 0.0], [2.902532, 8.707596, 0.0], [2.322026, 1.161013, 21.199068]], "positions": [[11.021211, 4.079211, 16.88076], [5.206446, 4.1582, 17.155065], [5.296016, 6.994522, 17.153913], [2.237293, 1.16633, 17.154943], [11.03289, 1.100667, 17.155405], [12.455213, 5.500447, 19.139728], [6.668747, 5.534104, 19.210138], [9.589259, 2.657854, 19.149111], [3.795747, 2.606174, 19.139265], [3.732892, 5.552141, 19.139755], [-0.008127, 0.016319, 0.010571], [8.709951, 0.014754, 0.010355], [8.705249, 2.922838, 0.026208], [5.210651, 4.075877, 21.194002], [2.883923, 5.822948, 0.010787], [1.460686, 1.498269, 2.080482], [10.183007, 1.446574, 2.080454], [10.120153, 4.392542, 2.080945], [4.32664, 4.340861, 2.071099], [7.247153, 1.464612, 2.010072], [2.894688, 2.919504, 4.33945], [2.883009, 5.898048, 4.064805], [11.678606, 5.832385, 4.065267], [8.619883, 0.004194, 4.066297], [8.709453, 2.840515, 4.065145], [4.288993, 7.327638, 14.664679], [9.570921, -0.274099, 14.938984], [9.044216, 3.734495, 14.664339], [11.366513, 2.102775, 14.664801], [4.868726, 3.152712, 14.665831], [9.279566, 1.719918, 12.680479], [2.859581, 2.92118, 12.670633], [11.018485, 4.080808, 12.609606], [4.670999, 5.236505, 12.680016], [12.765568, 6.440314, 12.679989], [11.311748, 2.048092, 10.610105], [4.931215, 3.218429, 10.609889], [4.352328, 7.274881, 10.625742], [9.563571, -0.276166, 10.594468], [8.984685, 3.780286, 10.610321], [4.636334, 5.278797, 8.539731], [1.150331, 0.558401, 8.540221], [9.2449, 1.762211, 8.540194], [2.897414, 2.917907, 8.610604], [11.056318, 4.077535, 8.549577], [9.626907, -0.328923, 6.555531], [9.047174, 3.846004, 6.554378], [2.549387, 4.89594, 6.555409], [4.871683, 3.26422, 6.555871], [4.344979, 7.272814, 6.281226], [5.216147, 1.176679, 16.88076], [11.01151, 7.060732, 17.155065], [8.198548, 1.189458, 17.153913], [8.042357, 4.068862, 17.154943], [8.130358, 6.905731, 17.155405], [6.650149, 2.597915, 19.139728], [9.571279, -0.27096, 19.210138], [6.686728, 8.462918, 19.149111], [9.600811, 5.508705, 19.139265], [6.635424, -0.252923, 19.139755], [5.796937, 2.918851, 0.010571], [5.807419, 5.819818, 0.010355], [2.900185, 0.020306, 0.026208], [11.015715, 6.978409, 21.194002], [5.786455, 0.017884, 0.010787], [7.26575, 4.400801, 2.080482], [7.280476, 7.251638, 2.080454], [4.315089, 1.49001, 2.080945], [7.229172, -1.464203, 2.071099], [4.344621, 7.269675, 2.010072], [8.699752, 5.822036, 4.33945], [5.785541, 0.092984, 4.064805], [5.873543, 2.929853, 4.065267], [5.717351, 5.809258, 4.066297], [2.904389, -0.062016, 4.065145], [7.191525, 1.522574, 14.664679], [6.668389, 5.530965, 14.938984], [3.239152, 0.831964, 14.664339], [8.463981, 7.907839, 14.664801], [10.673789, 6.055243, 14.665831], [6.377034, 7.524982, 12.680479], [8.664645, 5.823712, 12.670633], [5.213421, 1.178276, 12.609606], [7.573531, -0.568559, 12.680016], [6.960504, 3.537782, 12.679989], [5.506684, -0.85444, 10.610105], [10.736278, 6.120961, 10.609889], [7.25486, 1.469817, 10.625742], [6.661039, 5.528898, 10.594468], [3.179621, 0.877754, 10.610321], [7.538866, -0.526266, 8.539731], [6.955395, 3.460933, 8.540221], [6.342368, 7.567275, 8.540194], [8.702478, 5.820439, 8.610604], [5.251254, 1.175003, 8.549577], [6.724375, 5.476141, 6.555531], [3.24211, 0.943472, 6.554378], [5.451919, -0.909124, 6.555409], [10.676747, 6.166752, 6.555871], [7.247511, 1.46775, 6.281226]]}, "relaxed_by_dft_angstrom": {"symbols": ["Ag", "Ag", "Ag", "Ag", "Ag", "Ag", "Ag", "Ag", "Ag", "Ag", "Ag", "Ag", "Ag", "Ag", "Ag", "Ag", "Ag", "Ag", "Ag", "Ag", "Ag", "Ag", "Ag", "Ag", "Ag", "Ag", "Ag", "Ag", "Ag", "Ag", "Ag", "Ag", "Ag", "Ag", "Ag", "Ag", "Ag", "Ag", "Ag", "Ag", "Ag", "Ag", "Ag", "Ag", "Ag", "Ag", "Ag", "Ag", "Ag", "Ag", "Ag", "Ag", "Ag", "Ag", "Ag", "Ag", "Ag", "Ag", "Ag", "Ag", "Ag", "Ag", "Ag", "Ag", "Ag", "Ag", "Ag", "Ag", "Ag", "Ag", "Ag", "Ag", "Ag", "Ag", "Ag", "Ag", "Ag", "Ag", "Ag", "Ag", "Ag", "Ag", "Ag", "Ag", "Ag", "Ag", "Ag", "Ag", "Ag", "Ag", "Ag", "Ag", "Ag", "Ag", "Ag", "Ag", "Ag", "Ag", "Ag", "Ag"], "cell": [[8.707596, -2.902532, 0.0], [2.902532, 8.707596, 0.0], [2.322026, 1.161013, 21.199068]], "positions": [[11.021211, 4.079211, 16.88076], [5.206446, 4.1582, 17.155065], [5.296016, 6.994522, 17.153913], [2.237293, 1.16633, 17.154943], [11.03289, 1.100667, 17.155405], [12.455213, 5.500447, 19.139728], [6.668747, 5.534104, 19.210138], [9.58926, 2.657854, 19.149111], [3.795747, 2.606173, 19.139265], [3.732892, 5.552141, 19.139755], [-0.008127, 0.016319, 0.010571], [8.709951, 0.014754, 0.010355], [8.705249, 2.922838, 0.026208], [5.210651, 4.075877, 21.194002], [2.883923, 5.822948, 0.010787], [1.460686, 1.498269, 2.080482], [10.183007, 1.446574, 2.080455], [10.120153, 4.392542, 2.080945], [4.32664, 4.340861, 2.071099], [7.247153, 1.464611, 2.010072], [2.894688, 2.919504, 4.33945], [2.883009, 5.898048, 4.064805], [11.678607, 5.832385, 4.065267], [8.619883, 0.004194, 4.066297], [8.709453, 2.840515, 4.065145], [4.288993, 7.327638, 14.664679], [9.570921, -0.274099, 14.938984], [9.044217, 3.734495, 14.664339], [11.366513, 2.102775, 14.664801], [4.868726, 3.152711, 14.665831], [9.279566, 1.719918, 12.680479], [2.859581, 2.92118, 12.670633], [11.018485, 4.080808, 12.609606], [4.670999, 5.236505, 12.680016], [12.765568, 6.440314, 12.679989], [11.311748, 2.048092, 10.610105], [4.931215, 3.218429, 10.609889], [4.352328, 7.274881, 10.625742], [9.563571, -0.276166, 10.594468], [8.984685, 3.780286, 10.610321], [4.636334, 5.278797, 8.539731], [1.150331, 0.558401, 8.540221], [9.2449, 1.762211, 8.540194], [2.897414, 2.917907, 8.610604], [11.056318, 4.077535, 8.549577], [9.626907, -0.328923, 6.555531], [9.047174, 3.846004, 6.554379], [2.549387, 4.89594, 6.555409], [4.871683, 3.26422, 6.555871], [4.344979, 7.272814, 6.281226], [5.216147, 1.176679, 16.88076], [11.01151, 7.060732, 17.155065], [8.198548, 1.189458, 17.153913], [8.042357, 4.068862, 17.154943], [8.130358, 6.905731, 17.155405], [6.650149, 2.597915, 19.139728], [9.571279, -0.27096, 19.210138], [6.686728, 8.462918, 19.149111], [9.600811, 5.508705, 19.139265], [6.635424, -0.252923, 19.139755], [5.796937, 2.918851, 0.010571], [5.807419, 5.819818, 0.010355], [2.900185, 0.020306, 0.026208], [11.015715, 6.978409, 21.194002], [5.786455, 0.017884, 0.010787], [7.26575, 4.400801, 2.080482], [7.280475, 7.251638, 2.080455], [4.315089, 1.49001, 2.080945], [7.229172, -1.464203, 2.071099], [4.344621, 7.269675, 2.010072], [8.699752, 5.822036, 4.33945], [5.785541, 0.092984, 4.064805], [5.873543, 2.929853, 4.065267], [5.717351, 5.809258, 4.066297], [2.904389, -0.062017, 4.065145], [7.191525, 1.522574, 14.664679], [6.668389, 5.530965, 14.938984], [3.239153, 0.831963, 14.664339], [8.463981, 7.907839, 14.664801], [10.67379, 6.055243, 14.665831], [6.377034, 7.524982, 12.680479], [8.664645, 5.823712, 12.670633], [5.213421, 1.178276, 12.609606], [7.573531, -0.568559, 12.680016], [6.960504, 3.537782, 12.679989], [5.506684, -0.85444, 10.610105], [10.736279, 6.120961, 10.609889], [7.25486, 1.469817, 10.625742], [6.661039, 5.528898, 10.594468], [3.179621, 0.877754, 10.610321], [7.538866, -0.526267, 8.539731], [6.955395, 3.460933, 8.540221], [6.342368, 7.567275, 8.540194], [8.702478, 5.820439, 8.610604], [5.251254, 1.175003, 8.549577], [6.724375, 5.476141, 6.555531], [3.24211, 0.943472, 6.554379], [5.451919, -0.909124, 6.555409], [10.676747, 6.166752, 6.555871], [7.247511, 1.46775, 6.281226]]}}, {"cell": "Σ5(100) twist boundary with one Li", "site": "in place of one Ag, 0.0 Å from site 1, with like sites only 2.71 Å apart, 10 neighbours at 2.63–3.05 Å and the next at 3.64", "energy_from_the_grain_eV": -0.027, "k_mesh": [4, 4, 2], "energy_eV": -752990.6830872741, "stress_GPa": [[1.1843, -0.0275, -0.0971], [-0.0275, 1.2434, 0.0228], [-0.0971, 0.0228, 0.5285]], "total_site_moment_bohr_magnetons": 0.0, "start_made_by": "relaxation in the learned potential PET-OMat", "start_angstrom": {"symbols": ["Ag", "Ag", "Ag", "Ag", "Ag", "Ag", "Ag", "Ag", "Ag", "Ag", "Ag", "Ag", "Ag", "Ag", "Ag", "Ag", "Ag", "Ag", "Ag", "Ag", "Ag", "Ag", "Ag", "Ag", "Ag", "Ag", "Ag", "Ag", "Ag", "Ag", "Ag", "Ag", "Ag", "Ag", "Ag", "Ag", "Ag", "Ag", "Ag", "Ag", "Ag", "Ag", "Ag", "Ag", "Ag", "Ag", "Ag", "Ag", "Li", "Ag", "Ag", "Ag", "Ag", "Ag", "Ag", "Ag", "Ag", "Ag", "Ag", "Ag", "Ag", "Ag", "Ag", "Ag", "Ag", "Ag", "Ag", "Ag", "Ag", "Ag", "Ag", "Ag", "Ag", "Ag", "Ag", "Ag", "Ag", "Ag", "Ag", "Ag", "Ag", "Ag", "Ag", "Ag", "Ag", "Ag", "Ag", "Ag", "Ag", "Ag", "Ag", "Ag", "Ag", "Ag", "Ag", "Ag", "Ag", "Ag", "Ag", "Ag"], "cell": [[8.707596, -2.902532, 0.0], [2.902532, 8.707596, 0.0], [2.322026, 1.161013, 21.199068]], "positions": [[11.00449, 4.090895, 16.885747], [5.157561, 4.175429, 17.151298], [5.258024, 7.003756, 17.171987], [2.200132, 1.174777, 17.149815], [10.98412, 1.118165, 17.167408], [12.410525, 5.517511, 19.147259], [6.628701, 5.541023, 19.216698], [9.545085, 2.675375, 19.157937], [3.752835, 2.618542, 19.143749], [3.690456, 5.564569, 19.152246], [-0.057772, 0.029919, 0.021285], [8.660012, 0.0297, 0.018064], [8.654437, 2.937896, 0.03941], [5.164511, 4.091434, 21.206541], [2.838121, 5.834264, 0.020648], [1.404261, 1.514059, 2.080933], [10.126512, 1.46198, 2.093861], [10.068961, 4.402377, 2.088956], [4.277435, 4.356722, 2.093], [7.191346, 1.475877, 2.029528], [2.86522, 2.933983, 4.334581], [2.820603, 5.908346, 4.087704], [11.627523, 5.836369, 4.05698], [8.564989, 0.007189, 4.090775], [8.635932, 2.857358, 4.068952], [4.327888, 7.320345, 14.657834], [9.591552, -0.270824, 14.93912], [9.081047, 3.726021, 14.675483], [11.418885, 2.092422, 14.677883], [4.921327, 3.144274, 14.658305], [9.329171, 1.714061, 12.682498], [2.90716, 2.915268, 12.670982], [11.064767, 4.067938, 12.609294], [4.714437, 5.227029, 12.672301], [12.8134, 6.438115, 12.677576], [11.365294, 2.036105, 10.599794], [4.981304, 3.209237, 10.593435], [4.403756, 7.270763, 10.62326], [9.613474, -0.281444, 10.594645], [9.040702, 3.769499, 10.610418], [4.69799, 5.250437, 8.517512], [1.213462, 0.55364, 8.531491], [9.296007, 1.752458, 8.534343], [2.965193, 2.90376, 8.589871], [11.111478, 4.06353, 8.548681], [9.694156, -0.348537, 6.541374], [9.091734, 3.838323, 6.546961], [2.619312, 4.867578, 6.57081], [4.909972, 3.277026, 6.57799], [4.366053, 7.249283, 6.287843], [5.197299, 1.187303, 16.886912], [10.963335, 7.078428, 17.149268], [8.159538, 1.19941, 17.170069], [8.006743, 4.078686, 17.147915], [8.08115, 6.925198, 17.167763], [6.605815, 2.616642, 19.144679], [9.528193, -0.262736, 19.217266], [6.642741, 8.479142, 19.161995], [9.559061, 5.522641, 19.141725], [6.593403, -0.240863, 19.152196], [5.751691, 2.934748, 0.022607], [5.761382, 5.831266, 0.022407], [2.855026, 0.034912, 0.036358], [10.967123, 6.992801, 21.207639], [5.73903, 0.034114, 0.02099], [7.209887, 4.417124, 2.100325], [7.232244, 7.270077, 2.099515], [4.26817, 1.509544, 2.092251], [7.171894, -1.442448, 2.087499], [4.297429, 7.275545, 2.019952], [8.676439, 5.841896, 4.34783], [5.712914, 0.137492, 4.100222], [5.804578, 2.957559, 4.126482], [5.671384, 5.820072, 4.092103], [2.837478, -0.037544, 4.0655], [7.22912, 1.513818, 14.655308], [6.688679, 5.532094, 14.938724], [3.274845, 0.826415, 14.676122], [8.512529, 7.897334, 14.676859], [10.724383, 6.046303, 14.656843], [6.424388, 7.519394, 12.683183], [8.708762, 5.812516, 12.672487], [5.253582, 1.16768, 12.60713], [7.613168, -0.576454, 12.674508], [7.007622, 3.53032, 12.673155], [5.552239, -0.869163, 10.609738], [10.787706, 6.110811, 10.604571], [7.302874, 1.463212, 10.622581], [6.707312, 5.5191, 10.590272], [3.22807, 0.870884, 10.605761], [7.598257, -0.531839, 8.545962], [6.998958, 3.452813, 8.523941], [6.389922, 7.561457, 8.531458], [8.748097, 5.804505, 8.612072], [5.300515, 1.177423, 8.546813], [6.768828, 5.476157, 6.549886], [3.339357, 0.957654, 6.528535], [5.527966, -0.90466, 6.580784], [10.725245, 6.154936, 6.5742], [7.278159, 1.474459, 6.300061]]}, "relaxed_by_dft_angstrom": {"symbols": ["Ag", "Ag", "Ag", "Ag", "Ag", "Ag", "Ag", "Ag", "Ag", "Ag", "Ag", "Ag", "Ag", "Ag", "Ag", "Ag", "Ag", "Ag", "Ag", "Ag", "Ag", "Ag", "Ag", "Ag", "Ag", "Ag", "Ag", "Ag", "Ag", "Ag", "Ag", "Ag", "Ag", "Ag", "Ag", "Ag", "Ag", "Ag", "Ag", "Ag", "Ag", "Ag", "Ag", "Ag", "Ag", "Ag", "Ag", "Ag", "Li", "Ag", "Ag", "Ag", "Ag", "Ag", "Ag", "Ag", "Ag", "Ag", "Ag", "Ag", "Ag", "Ag", "Ag", "Ag", "Ag", "Ag", "Ag", "Ag", "Ag", "Ag", "Ag", "Ag", "Ag", "Ag", "Ag", "Ag", "Ag", "Ag", "Ag", "Ag", "Ag", "Ag", "Ag", "Ag", "Ag", "Ag", "Ag", "Ag", "Ag", "Ag", "Ag", "Ag", "Ag", "Ag", "Ag", "Ag", "Ag", "Ag", "Ag", "Ag"], "cell": [[8.707596, -2.902532, 0.0], [2.902532, 8.707596, 0.0], [2.322026, 1.161013, 21.199068]], "positions": [[11.00449, 4.090895, 16.885747], [5.157561, 4.175429, 17.151298], [5.258024, 7.003756, 17.171987], [2.200132, 1.174777, 17.149815], [10.98412, 1.118165, 17.167408], [12.410525, 5.517511, 19.147259], [6.628701, 5.541023, 19.216698], [9.545085, 2.675375, 19.157937], [3.752835, 2.618542, 19.143749], [3.690456, 5.564569, 19.152246], [-0.057772, 0.029919, 0.021285], [8.660012, 0.0297, 0.018064], [8.654437, 2.937896, 0.03941], [5.164511, 4.091434, 21.206541], [2.838121, 5.834264, 0.020648], [1.404261, 1.514059, 2.080933], [10.126512, 1.46198, 2.093861], [10.068961, 4.402377, 2.088956], [4.277435, 4.356722, 2.093], [7.191346, 1.475877, 2.029528], [2.86522, 2.933983, 4.334581], [2.820603, 5.908346, 4.087704], [11.627523, 5.836369, 4.05698], [8.564989, 0.007189, 4.090775], [8.635932, 2.857358, 4.068952], [4.327888, 7.320345, 14.657834], [9.591552, -0.270824, 14.93912], [9.081047, 3.726021, 14.675483], [11.418885, 2.092422, 14.677883], [4.921327, 3.144274, 14.658305], [9.329171, 1.714061, 12.682498], [2.90716, 2.915268, 12.670982], [11.064767, 4.067938, 12.609294], [4.714437, 5.227029, 12.672301], [12.8134, 6.438115, 12.677576], [11.365294, 2.036105, 10.599794], [4.981304, 3.209237, 10.593435], [4.403756, 7.270763, 10.62326], [9.613474, -0.281444, 10.594645], [9.040702, 3.769499, 10.610418], [4.69799, 5.250437, 8.517512], [1.213462, 0.55364, 8.531491], [9.296007, 1.752458, 8.534343], [2.965193, 2.90376, 8.589871], [11.111478, 4.06353, 8.548681], [9.694156, -0.348537, 6.541374], [9.091734, 3.838323, 6.546961], [2.619312, 4.867578, 6.57081], [4.909972, 3.277026, 6.57799], [4.366053, 7.249283, 6.287843], [5.197299, 1.187303, 16.886912], [10.963335, 7.078428, 17.149268], [8.159538, 1.19941, 17.170069], [8.006743, 4.078686, 17.147915], [8.08115, 6.925198, 17.167763], [6.605815, 2.616642, 19.144679], [9.528193, -0.262736, 19.217266], [6.642741, 8.479142, 19.161995], [9.559061, 5.522641, 19.141725], [6.593403, -0.240863, 19.152196], [5.751691, 2.934748, 0.022607], [5.761382, 5.831266, 0.022407], [2.855026, 0.034912, 0.036358], [10.967123, 6.992801, 21.207639], [5.73903, 0.034114, 0.02099], [7.209887, 4.417124, 2.100325], [7.232244, 7.270077, 2.099515], [4.26817, 1.509544, 2.092251], [7.171894, -1.442448, 2.087499], [4.297429, 7.275545, 2.019952], [8.676439, 5.841896, 4.34783], [5.712914, 0.137492, 4.100222], [5.804578, 2.957559, 4.126482], [5.671384, 5.820072, 4.092103], [2.837478, -0.037544, 4.0655], [7.22912, 1.513818, 14.655308], [6.688679, 5.532094, 14.938724], [3.274845, 0.826415, 14.676122], [8.512529, 7.897334, 14.676859], [10.724383, 6.046303, 14.656843], [6.424388, 7.519394, 12.683183], [8.708762, 5.812516, 12.672487], [5.253582, 1.16768, 12.60713], [7.613168, -0.576454, 12.674508], [7.007622, 3.53032, 12.673155], [5.552239, -0.869163, 10.609738], [10.787706, 6.110811, 10.604571], [7.302874, 1.463212, 10.622581], [6.707312, 5.5191, 10.590272], [3.22807, 0.870884, 10.605761], [7.598257, -0.531839, 8.545962], [6.998958, 3.452813, 8.523941], [6.389922, 7.561457, 8.531458], [8.748097, 5.804505, 8.612072], [5.300515, 1.177423, 8.546813], [6.768828, 5.476157, 6.549886], [3.339357, 0.957654, 6.528535], [5.527966, -0.90466, 6.580784], [10.725245, 6.154936, 6.5742], [7.278159, 1.474459, 6.300061]]}}, {"cell": "Σ5(100) twist boundary with one Li", "site": "in place of one Ag, 0.0 Å from site 4, 12 neighbours at 2.83–2.93 Å and the next at 4.04", "energy_from_the_grain_eV": -0.02, "k_mesh": [4, 4, 2], "energy_eV": -752990.676120414, "stress_GPa": [[1.1909, -0.0271, -0.0092], [-0.0271, 1.2432, 0.0022], [-0.0092, 0.0022, 0.5253]], "total_site_moment_bohr_magnetons": 0.0, "start_made_by": "relaxation in the learned potential PET-OMat", "start_angstrom": {"symbols": ["Ag", "Ag", "Ag", "Ag", "Ag", "Ag", "Ag", "Ag", "Ag", "Ag", "Ag", "Ag", "Ag", "Ag", "Ag", "Ag", "Ag", "Ag", "Ag", "Ag", "Ag", "Ag", "Ag", "Ag", "Ag", "Ag", "Ag", "Ag", "Ag", "Ag", "Ag", "Ag", "Ag", "Ag", "Ag", "Ag", "Ag", "Ag", "Ag", "Ag", "Ag", "Ag", "Ag", "Ag", "Ag", "Ag", "Ag", "Ag", "Ag", "Ag", "Ag", "Ag", "Ag", "Ag", "Ag", "Ag", "Ag", "Ag", "Ag", "Ag", "Ag", "Ag", "Ag", "Ag", "Ag", "Ag", "Ag", "Ag", "Ag", "Ag", "Ag", "Ag", "Ag", "Ag", "Ag", "Ag", "Ag", "Ag", "Ag", "Ag", "Ag", "Ag", "Ag", "Ag", "Ag", "Ag", "Ag", "Ag", "Ag", "Ag", "Ag", "Ag", "Ag", "Li", "Ag", "Ag", "Ag", "Ag", "Ag", "Ag"], "cell": [[8.707596, -2.902532, 0.0], [2.902532, 8.707596, 0.0], [2.322026, 1.161013, 21.199068]], "positions": [[11.02387, 4.085791, 16.881085], [5.211379, 4.168267, 17.156311], [5.301413, 7.00778, 17.151825], [2.245058, 1.179923, 17.160085], [11.037393, 1.111818, 17.159325], [12.460675, 5.511017, 19.143531], [6.671784, 5.544994, 19.21469], [9.593262, 2.667807, 19.153802], [3.801029, 2.618238, 19.146255], [3.738583, 5.563582, 19.143855], [-0.004853, 0.026798, 0.017995], [8.713441, 0.025929, 0.017956], [8.709948, 2.934285, 0.033619], [5.215091, 4.086106, 21.202703], [2.88884, 5.833931, 0.018195], [1.461213, 1.509423, 2.089455], [10.188318, 1.460119, 2.089334], [10.124078, 4.404753, 2.094218], [4.333185, 4.349432, 2.080749], [7.249932, 1.474776, 2.01928], [2.896416, 2.925104, 4.351756], [2.891059, 5.906138, 4.074329], [11.677059, 5.847018, 4.083135], [8.624446, 0.02199, 4.072203], [8.713816, 2.854908, 4.07869], [4.284566, 7.320621, 14.660937], [9.570806, -0.27886, 14.93908], [9.037412, 3.732783, 14.662925], [11.355333, 2.100468, 14.661387], [4.864388, 3.154792, 14.66696], [9.274567, 1.71251, 12.680337], [2.858076, 2.917341, 12.667267], [11.01028, 4.080215, 12.603036], [4.664482, 5.235528, 12.679614], [12.766521, 6.435588, 12.681914], [11.305955, 2.046824, 10.609677], [4.931168, 3.21843, 10.60897], [4.349923, 7.271552, 10.626332], [9.558911, -0.283261, 10.594233], [8.977898, 3.794014, 10.590919], [4.645058, 5.274481, 8.544327], [1.137918, 0.555546, 8.545367], [9.244194, 1.767985, 8.545282], [2.894823, 2.915317, 8.613712], [11.048618, 4.076646, 8.556501], [9.620419, -0.336636, 6.562864], [9.033681, 3.855029, 6.5865], [2.545419, 4.896436, 6.56214], [4.873401, 3.261257, 6.565489], [4.344576, 7.272562, 6.290067], [5.221048, 1.184648, 16.88161], [11.017023, 7.068374, 17.155256], [8.203804, 1.200997, 17.152301], [8.04815, 4.081422, 17.159775], [8.135145, 6.916031, 17.158767], [6.65487, 2.607762, 19.144281], [9.574688, -0.26057, 19.214412], [6.691569, 8.473423, 19.153717], [9.606248, 5.519526, 19.144692], [6.641327, -0.242643, 19.142641], [5.800823, 2.92865, 0.017679], [5.812513, 5.829795, 0.017083], [2.904136, 0.029459, 0.034205], [11.020087, 6.989113, 21.202185], [5.790428, 0.027279, 0.018097], [7.270656, 4.411189, 2.092699], [7.284772, 7.259792, 2.093402], [4.317718, 1.496708, 2.090839], [7.231099, -1.454402, 2.084361], [4.347194, 7.279215, 2.01939], [8.701501, 5.828236, 4.371073], [5.784973, 0.097378, 4.082748], [5.875251, 2.933889, 4.073264], [5.724744, 5.816678, 4.081106], [2.899599, -0.052462, 4.070868], [7.187528, 1.51741, 14.661023], [6.669456, 5.532065, 14.935555], [3.239587, 0.824972, 14.666324], [8.460561, 7.902109, 14.659606], [10.668934, 6.05288, 14.665788], [6.377312, 7.521568, 12.673804], [8.664639, 5.821524, 12.655191], [5.212154, 1.179257, 12.609388], [7.56969, -0.575915, 12.673086], [6.958983, 3.538839, 12.675112], [5.508903, -0.871464, 10.592274], [10.717944, 6.112692, 10.590336], [7.253821, 1.468009, 10.62638], [6.67466, 5.530599, 10.5766], [3.180091, 0.872769, 10.609528], [7.532674, -0.53598, 8.546516], [6.957253, 3.463642, 8.547144], [6.346542, 7.559521, 8.546547], [8.698514, 5.816668, 8.613763], [5.249138, 1.160968, 8.554988], [6.734777, 5.482154, 6.584343], [3.241851, 0.937352, 6.564443], [5.46035, -0.924, 6.584391], [10.660649, 6.150289, 6.588625], [7.247864, 1.467487, 6.290075]]}, "relaxed_by_dft_angstrom": {"symbols": ["Ag", "Ag", "Ag", "Ag", "Ag", "Ag", "Ag", "Ag", "Ag", "Ag", "Ag", "Ag", "Ag", "Ag", "Ag", "Ag", "Ag", "Ag", "Ag", "Ag", "Ag", "Ag", "Ag", "Ag", "Ag", "Ag", "Ag", "Ag", "Ag", "Ag", "Ag", "Ag", "Ag", "Ag", "Ag", "Ag", "Ag", "Ag", "Ag", "Ag", "Ag", "Ag", "Ag", "Ag", "Ag", "Ag", "Ag", "Ag", "Ag", "Ag", "Ag", "Ag", "Ag", "Ag", "Ag", "Ag", "Ag", "Ag", "Ag", "Ag", "Ag", "Ag", "Ag", "Ag", "Ag", "Ag", "Ag", "Ag", "Ag", "Ag", "Ag", "Ag", "Ag", "Ag", "Ag", "Ag", "Ag", "Ag", "Ag", "Ag", "Ag", "Ag", "Ag", "Ag", "Ag", "Ag", "Ag", "Ag", "Ag", "Ag", "Ag", "Ag", "Ag", "Li", "Ag", "Ag", "Ag", "Ag", "Ag", "Ag"], "cell": [[8.707596, -2.902532, 0.0], [2.902532, 8.707596, 0.0], [2.322026, 1.161013, 21.199068]], "positions": [[11.02387, 4.085791, 16.881085], [5.211379, 4.168267, 17.156311], [5.301413, 7.00778, 17.151825], [2.245058, 1.179923, 17.160085], [11.037393, 1.111818, 17.159325], [12.460675, 5.511017, 19.143531], [6.671784, 5.544994, 19.21469], [9.593262, 2.667807, 19.153802], [3.801029, 2.618238, 19.146255], [3.738583, 5.563582, 19.143855], [-0.004853, 0.026798, 0.017995], [8.713441, 0.025929, 0.017956], [8.709948, 2.934285, 0.033619], [5.215091, 4.086106, 21.202703], [2.88884, 5.833931, 0.018195], [1.461213, 1.509423, 2.089455], [10.188318, 1.460119, 2.089334], [10.124078, 4.404753, 2.094218], [4.333185, 4.349432, 2.080749], [7.249932, 1.474776, 2.01928], [2.896416, 2.925104, 4.351756], [2.891059, 5.906138, 4.074329], [11.677059, 5.847018, 4.083135], [8.624446, 0.02199, 4.072203], [8.713816, 2.854908, 4.07869], [4.284566, 7.320621, 14.660937], [9.570806, -0.27886, 14.93908], [9.037412, 3.732783, 14.662925], [11.355333, 2.100468, 14.661387], [4.864388, 3.154792, 14.66696], [9.274567, 1.71251, 12.680337], [2.858076, 2.917341, 12.667267], [11.01028, 4.080215, 12.603036], [4.664482, 5.235528, 12.679614], [12.766521, 6.435588, 12.681914], [11.305955, 2.046824, 10.609677], [4.931168, 3.21843, 10.60897], [4.349923, 7.271552, 10.626332], [9.558911, -0.283261, 10.594233], [8.977898, 3.794014, 10.590919], [4.645058, 5.274481, 8.544327], [1.137918, 0.555546, 8.545367], [9.244194, 1.767985, 8.545282], [2.894823, 2.915317, 8.613712], [11.048618, 4.076646, 8.556501], [9.620419, -0.336636, 6.562864], [9.033681, 3.855029, 6.5865], [2.545419, 4.896436, 6.56214], [4.873401, 3.261257, 6.565489], [4.344576, 7.272562, 6.290067], [5.221048, 1.184648, 16.88161], [11.017023, 7.068374, 17.155256], [8.203804, 1.200997, 17.152301], [8.04815, 4.081422, 17.159775], [8.135145, 6.916031, 17.158767], [6.65487, 2.607762, 19.144281], [9.574688, -0.26057, 19.214412], [6.691569, 8.473423, 19.153717], [9.606248, 5.519526, 19.144692], [6.641327, -0.242643, 19.142641], [5.800823, 2.92865, 0.017679], [5.812513, 5.829795, 0.017083], [2.904136, 0.029459, 0.034205], [11.020087, 6.989113, 21.202185], [5.790428, 0.027279, 0.018097], [7.270656, 4.411189, 2.092699], [7.284772, 7.259792, 2.093402], [4.317718, 1.496708, 2.090839], [7.231099, -1.454402, 2.084361], [4.347194, 7.279215, 2.01939], [8.701501, 5.828236, 4.371073], [5.784973, 0.097378, 4.082748], [5.875251, 2.933889, 4.073264], [5.724744, 5.816678, 4.081106], [2.899599, -0.052462, 4.070868], [7.187528, 1.51741, 14.661023], [6.669456, 5.532065, 14.935555], [3.239587, 0.824972, 14.666324], [8.460561, 7.902109, 14.659606], [10.668934, 6.05288, 14.665788], [6.377312, 7.521568, 12.673804], [8.664639, 5.821524, 12.655191], [5.212154, 1.179257, 12.609388], [7.56969, -0.575915, 12.673086], [6.958983, 3.538839, 12.675112], [5.508903, -0.871464, 10.592274], [10.717944, 6.112692, 10.590336], [7.253821, 1.468009, 10.62638], [6.67466, 5.530599, 10.5766], [3.180091, 0.872769, 10.609528], [7.532674, -0.53598, 8.546516], [6.957253, 3.463642, 8.547144], [6.346542, 7.559521, 8.546547], [8.698514, 5.816668, 8.613763], [5.249138, 1.160968, 8.554988], [6.734777, 5.482154, 6.584343], [3.241851, 0.937352, 6.564443], [5.46035, -0.924, 6.584391], [10.660649, 6.150289, 6.588625], [7.247864, 1.467487, 6.290075]]}}, {"cell": "Σ5(100) twist boundary with one Li", "site": "in place of one Ag, 0.0 Å from site 2, 12 neighbours at 3.00–3.02 Å and the next at 4.01", "energy_from_the_grain_eV": 0.041, "k_mesh": [4, 4, 2], "energy_eV": -752990.6173632415, "stress_GPa": [[1.037, -0.0281, -0.0066], [-0.0281, 1.0774, -0.002], [-0.0066, -0.002, 0.3255]], "total_site_moment_bohr_magnetons": 0.0, "start_made_by": "relaxation in the learned potential PET-OMat", "start_angstrom": {"symbols": ["Ag", "Ag", "Ag", "Ag", "Ag", "Ag", "Ag", "Ag", "Ag", "Ag", "Ag", "Ag", "Ag", "Ag", "Ag", "Ag", "Ag", "Ag", "Ag", "Ag", "Ag", "Ag", "Ag", "Ag", "Ag", "Ag", "Ag", "Ag", "Ag", "Ag", "Ag", "Ag", "Ag", "Ag", "Ag", "Ag", "Ag", "Ag", "Ag", "Ag", "Ag", "Ag", "Ag", "Ag", "Ag", "Ag", "Ag", "Ag", "Ag", "Ag", "Li", "Ag", "Ag", "Ag", "Ag", "Ag", "Ag", "Ag", "Ag", "Ag", "Ag", "Ag", "Ag", "Ag", "Ag", "Ag", "Ag", "Ag", "Ag", "Ag", "Ag", "Ag", "Ag", "Ag", "Ag", "Ag", "Ag", "Ag", "Ag", "Ag", "Ag", "Ag", "Ag", "Ag", "Ag", "Ag", "Ag", "Ag", "Ag", "Ag", "Ag", "Ag", "Ag", "Ag", "Ag", "Ag", "Ag", "Ag", "Ag", "Ag"], "cell": [[8.707596, -2.902532, 0.0], [2.902532, 8.707596, 0.0], [2.322026, 1.161013, 21.199068]], "positions": [[11.023356, 4.087217, 16.885276], [5.211161, 4.194148, 17.15705], [5.314305, 7.041644, 17.148372], [2.220503, 1.185977, 17.163346], [11.065081, 1.101995, 17.156977], [12.453574, 5.515364, 19.141575], [6.669739, 5.547398, 19.215501], [9.596313, 2.668988, 19.15358], [3.799973, 2.620238, 19.146644], [3.738527, 5.571504, 19.141546], [-0.007115, 0.028031, 0.015612], [8.708803, 0.030625, 0.018164], [8.7079, 2.935244, 0.031526], [5.212531, 4.089408, 21.199364], [2.88302, 5.831983, 0.018846], [1.462274, 1.509049, 2.08149], [10.18411, 1.456332, 2.0876], [10.124489, 4.402256, 2.087844], [4.32827, 4.352672, 2.077609], [7.246506, 1.478422, 2.017286], [2.895944, 2.925129, 4.344237], [2.884011, 5.907931, 4.07341], [11.680864, 5.844783, 4.070744], [8.620358, 0.015053, 4.070858], [8.70913, 2.850975, 4.06837], [4.283929, 7.322535, 14.664376], [9.571371, -0.275304, 14.942397], [9.043918, 3.721776, 14.670142], [11.368036, 2.099232, 14.664951], [4.872183, 3.153837, 14.673048], [9.285925, 1.713401, 12.677461], [2.86064, 2.915333, 12.67705], [11.015776, 4.07618, 12.612514], [4.672119, 5.237534, 12.678221], [12.757213, 6.436854, 12.680262], [11.315362, 2.042855, 10.61273], [4.931549, 3.210728, 10.617285], [4.352053, 7.273635, 10.628829], [9.562649, -0.281658, 10.598513], [8.983492, 3.771167, 10.612174], [4.637642, 5.274069, 8.543381], [1.150486, 0.554041, 8.545063], [9.244713, 1.754271, 8.54413], [2.897104, 2.912396, 8.616092], [11.056392, 4.071448, 8.555804], [9.626527, -0.336275, 6.558198], [9.047128, 3.840558, 6.561615], [2.550341, 4.891272, 6.55988], [4.870345, 3.255801, 6.564365], [4.345568, 7.272038, 6.285604], [5.217793, 1.182622, 16.912749], [10.984749, 7.085667, 17.150377], [8.225643, 1.20181, 17.15598], [8.034083, 4.054917, 17.156412], [8.13099, 6.896491, 17.162975], [6.65252, 2.610072, 19.14407], [9.572354, -0.258104, 19.215996], [6.689647, 8.475916, 19.155891], [9.603261, 5.517123, 19.143152], [6.639363, -0.240029, 19.144556], [5.801725, 2.935422, 0.018143], [5.810684, 5.831275, 0.015168], [2.902584, 0.032595, 0.02103], [11.021645, 6.98792, 21.202388], [5.789792, 0.031979, 0.016096], [7.269087, 4.415038, 2.086899], [7.282048, 7.266022, 2.08204], [4.316431, 1.501852, 2.083295], [7.230231, -1.452294, 2.077473], [4.346422, 7.281655, 2.011921], [8.701786, 5.83047, 4.344295], [5.783737, 0.105383, 4.073012], [5.874648, 2.944527, 4.072204], [5.719594, 5.824082, 4.069185], [2.903535, -0.050193, 4.066618], [7.195557, 1.50851, 14.666849], [6.66938, 5.529593, 14.942251], [3.229999, 0.828408, 14.672179], [8.455998, 7.895734, 14.667097], [10.667586, 6.048656, 14.671005], [6.375329, 7.522242, 12.685432], [8.662059, 5.810247, 12.670156], [5.211079, 1.173454, 12.629224], [7.570683, -0.574735, 12.685244], [6.959716, 3.53063, 12.687181], [5.505089, -0.857818, 10.618213], [10.73145, 6.1161, 10.612322], [7.252126, 1.463549, 10.633638], [6.66046, 5.523538, 10.598575], [3.181092, 0.873743, 10.618036], [7.538082, -0.531388, 8.544088], [6.954926, 3.45522, 8.545602], [6.34318, 7.56158, 8.544412], [8.699835, 5.815941, 8.615128], [5.251639, 1.1683, 8.555623], [6.723892, 5.468191, 6.556842], [3.241903, 0.938313, 6.560855], [5.452288, -0.91408, 6.559475], [10.675914, 6.158924, 6.563354], [7.248373, 1.466845, 6.285895]]}, "relaxed_by_dft_angstrom": {"symbols": ["Ag", "Ag", "Ag", "Ag", "Ag", "Ag", "Ag", "Ag", "Ag", "Ag", "Ag", "Ag", "Ag", "Ag", "Ag", "Ag", "Ag", "Ag", "Ag", "Ag", "Ag", "Ag", "Ag", "Ag", "Ag", "Ag", "Ag", "Ag", "Ag", "Ag", "Ag", "Ag", "Ag", "Ag", "Ag", "Ag", "Ag", "Ag", "Ag", "Ag", "Ag", "Ag", "Ag", "Ag", "Ag", "Ag", "Ag", "Ag", "Ag", "Ag", "Li", "Ag", "Ag", "Ag", "Ag", "Ag", "Ag", "Ag", "Ag", "Ag", "Ag", "Ag", "Ag", "Ag", "Ag", "Ag", "Ag", "Ag", "Ag", "Ag", "Ag", "Ag", "Ag", "Ag", "Ag", "Ag", "Ag", "Ag", "Ag", "Ag", "Ag", "Ag", "Ag", "Ag", "Ag", "Ag", "Ag", "Ag", "Ag", "Ag", "Ag", "Ag", "Ag", "Ag", "Ag", "Ag", "Ag", "Ag", "Ag", "Ag"], "cell": [[8.707596, -2.902532, 0.0], [2.902532, 8.707596, 0.0], [2.322026, 1.161013, 21.199068]], "positions": [[11.023356, 4.087217, 16.885276], [5.211161, 4.194148, 17.15705], [5.314305, 7.041644, 17.148372], [2.220503, 1.185977, 17.163346], [11.065081, 1.101995, 17.156977], [12.453574, 5.515364, 19.141575], [6.669739, 5.547398, 19.215501], [9.596313, 2.668988, 19.15358], [3.799973, 2.620238, 19.146644], [3.738527, 5.571504, 19.141546], [-0.007115, 0.028031, 0.015612], [8.708803, 0.030625, 0.018164], [8.7079, 2.935244, 0.031526], [5.212531, 4.089408, 21.199364], [2.88302, 5.831983, 0.018846], [1.462274, 1.509049, 2.08149], [10.18411, 1.456332, 2.0876], [10.124489, 4.402256, 2.087844], [4.32827, 4.352672, 2.077609], [7.246506, 1.478422, 2.017286], [2.895944, 2.925129, 4.344237], [2.884011, 5.907931, 4.07341], [11.680864, 5.844783, 4.070744], [8.620358, 0.015053, 4.070858], [8.70913, 2.850975, 4.06837], [4.283929, 7.322535, 14.664376], [9.571371, -0.275304, 14.942397], [9.043918, 3.721776, 14.670142], [11.368036, 2.099232, 14.664951], [4.872183, 3.153837, 14.673048], [9.285925, 1.713401, 12.677461], [2.86064, 2.915333, 12.67705], [11.015776, 4.07618, 12.612514], [4.672119, 5.237534, 12.678221], [12.757213, 6.436854, 12.680262], [11.315362, 2.042855, 10.61273], [4.931549, 3.210728, 10.617285], [4.352053, 7.273635, 10.628829], [9.562649, -0.281658, 10.598513], [8.983492, 3.771167, 10.612174], [4.637642, 5.274069, 8.543381], [1.150486, 0.554041, 8.545063], [9.244713, 1.754271, 8.54413], [2.897104, 2.912396, 8.616092], [11.056392, 4.071448, 8.555804], [9.626527, -0.336275, 6.558198], [9.047128, 3.840558, 6.561615], [2.550341, 4.891272, 6.55988], [4.870345, 3.255801, 6.564365], [4.345568, 7.272038, 6.285604], [5.217793, 1.182622, 16.912749], [10.984749, 7.085667, 17.150377], [8.225643, 1.20181, 17.15598], [8.034083, 4.054917, 17.156412], [8.13099, 6.896491, 17.162975], [6.65252, 2.610072, 19.14407], [9.572354, -0.258104, 19.215996], [6.689647, 8.475916, 19.155891], [9.603261, 5.517123, 19.143152], [6.639363, -0.240029, 19.144556], [5.801725, 2.935422, 0.018143], [5.810684, 5.831275, 0.015168], [2.902584, 0.032595, 0.02103], [11.021645, 6.98792, 21.202388], [5.789792, 0.031979, 0.016096], [7.269087, 4.415038, 2.086899], [7.282048, 7.266022, 2.08204], [4.316431, 1.501852, 2.083295], [7.230231, -1.452294, 2.077473], [4.346422, 7.281655, 2.011921], [8.701786, 5.83047, 4.344295], [5.783737, 0.105383, 4.073012], [5.874648, 2.944527, 4.072204], [5.719594, 5.824082, 4.069185], [2.903535, -0.050193, 4.066618], [7.195557, 1.50851, 14.666849], [6.66938, 5.529593, 14.942251], [3.229999, 0.828408, 14.672179], [8.455998, 7.895734, 14.667097], [10.667586, 6.048656, 14.671005], [6.375329, 7.522242, 12.685432], [8.662059, 5.810247, 12.670156], [5.211079, 1.173454, 12.629224], [7.570683, -0.574735, 12.685244], [6.959716, 3.53063, 12.687181], [5.505089, -0.857818, 10.618213], [10.73145, 6.1161, 10.612322], [7.252126, 1.463549, 10.633638], [6.66046, 5.523538, 10.598575], [3.181092, 0.873743, 10.618036], [7.538082, -0.531388, 8.544088], [6.954926, 3.45522, 8.545602], [6.34318, 7.56158, 8.544412], [8.699835, 5.815941, 8.615128], [5.251639, 1.1683, 8.555623], [6.723892, 5.468191, 6.556842], [3.241903, 0.938313, 6.560855], [5.452288, -0.91408, 6.559475], [10.675914, 6.158924, 6.563354], [7.248373, 1.466845, 6.285895]]}}, {"cell": "Σ5(100) twist boundary with one Li", "site": "interstitial, 10 neighbours at 2.45–3.11 Å and the next at 4.23", "energy_from_the_grain_eV": 0.368, "k_mesh": [4, 4, 2], "energy_eV": -760594.2266292885, "stress_GPa": [[0.3897, -0.0324, -0.0853], [-0.0324, 0.4449, -0.305], [-0.0853, -0.305, 0.081]], "total_site_moment_bohr_magnetons": 0.0, "start_made_by": "relaxation in the learned potential PET-OMat", "start_angstrom": {"symbols": ["Ag", "Ag", "Ag", "Ag", "Ag", "Ag", "Ag", "Ag", "Ag", "Ag", "Ag", "Ag", "Ag", "Ag", "Ag", "Ag", "Ag", "Ag", "Ag", "Ag", "Ag", "Ag", "Ag", "Ag", "Ag", "Ag", "Ag", "Ag", "Ag", "Ag", "Ag", "Ag", "Ag", "Ag", "Ag", "Ag", "Ag", "Ag", "Ag", "Ag", "Ag", "Ag", "Ag", "Ag", "Ag", "Ag", "Ag", "Ag", "Ag", "Ag", "Ag", "Ag", "Ag", "Ag", "Ag", "Ag", "Ag", "Ag", "Ag", "Ag", "Ag", "Ag", "Ag", "Ag", "Ag", "Ag", "Ag", "Ag", "Ag", "Ag", "Ag", "Ag", "Ag", "Ag", "Ag", "Ag", "Ag", "Ag", "Ag", "Ag", "Ag", "Ag", "Ag", "Ag", "Ag", "Ag", "Ag", "Ag", "Ag", "Ag", "Ag", "Ag", "Ag", "Ag", "Ag", "Ag", "Ag", "Ag", "Ag", "Ag", "Li"], "cell": [[8.707596, -2.902532, 0.0], [2.902532, 8.707596, 0.0], [2.322026, 1.161013, 21.199068]], "positions": [[11.019588, 4.148051, 16.934488], [5.269263, 4.299596, 17.128137], [5.40952, 7.170284, 17.104997], [2.528464, 1.539838, 17.232276], [11.130025, 1.365472, 17.243857], [12.523108, 5.752103, 19.016009], [6.727388, 5.727028, 19.232756], [9.653444, 2.873994, 19.202364], [3.917821, 2.86783, 19.242052], [3.842679, 5.794544, 19.161639], [0.044713, 0.229017, 0.005749], [8.775566, 0.230887, 0.026258], [8.792991, 3.147563, 0.027265], [5.308164, 4.300099, 21.244589], [2.946938, 6.049017, 0.014295], [1.514197, 1.693173, 2.07738], [10.261054, 1.655067, 2.073243], [10.209578, 4.59966, 2.103411], [4.403987, 4.544769, 2.115714], [7.302006, 1.659889, 2.031881], [2.945978, 3.021357, 4.306097], [2.927, 6.053098, 4.119279], [11.769085, 6.053493, 4.138988], [8.705956, 0.235152, 4.058549], [8.774019, 3.032321, 4.027542], [4.288703, 6.85082, 14.606248], [9.520851, -0.336495, 14.895325], [8.938192, 3.405726, 14.746474], [11.265746, 1.835589, 14.59255], [4.821474, 3.004666, 14.714617], [9.189818, 1.514604, 12.639047], [2.789321, 2.662694, 12.667061], [10.914915, 3.883134, 12.642526], [4.599194, 4.954914, 12.59995], [12.662784, 6.194055, 12.817368], [11.230002, 1.836827, 10.613861], [4.852686, 2.988343, 10.57646], [4.262141, 7.073434, 10.643402], [9.486818, -0.510089, 10.616808], [8.912127, 3.576479, 10.591019], [4.557488, 5.081324, 8.523423], [1.068645, 0.369252, 8.55757], [9.1889, 1.541496, 8.539198], [2.801185, 2.734835, 8.605639], [10.990041, 3.875663, 8.571331], [9.554618, -0.556687, 6.501943], [8.968353, 3.659727, 6.618715], [2.47614, 4.749452, 6.516169], [4.787281, 3.030333, 6.579437], [4.319954, 7.159834, 6.331472], [5.365362, 1.305412, 16.965351], [10.920541, 7.403037, 17.100674], [8.326042, 1.514352, 17.082352], [8.137712, 4.354084, 17.18065], [8.161748, 7.14372, 17.231637], [6.751076, 2.820298, 19.154055], [9.615564, -0.05468, 19.189751], [6.741318, 8.668519, 19.195238], [9.686864, 5.742062, 19.163787], [6.708531, -0.011286, 19.201796], [5.877268, 3.130338, 0.035259], [5.870003, 6.022664, 0.032263], [2.972893, 0.231286, 0.068731], [11.103323, 7.180787, 21.199962], [5.865707, 0.221477, 0.037621], [7.329507, 4.589757, 2.07901], [7.361185, 7.442609, 2.075423], [4.411681, 1.695488, 2.110296], [7.303634, -1.269118, 2.104269], [4.383615, 7.463365, 2.02831], [8.7519, 5.920419, 4.308709], [5.831438, 0.242562, 4.115866], [5.965481, 3.149603, 4.143124], [5.804336, 6.043466, 4.063246], [2.967333, 0.131947, 4.015843], [7.090823, 1.2404, 14.657439], [6.704179, 5.339644, 14.872601], [3.218809, 0.623721, 14.727592], [8.339307, 7.701617, 14.604062], [10.392589, 5.838245, 14.738224], [6.288944, 7.332634, 12.649804], [8.567627, 5.585988, 12.63036], [5.136879, 0.993672, 12.601318], [7.495874, -0.803716, 12.677402], [6.895328, 3.299665, 12.680609], [5.433539, -1.05401, 10.612537], [10.663222, 5.91166, 10.623944], [7.18865, 1.25265, 10.612125], [6.577835, 5.318519, 10.577758], [3.085531, 0.664973, 10.614129], [7.473081, -0.728891, 8.523219], [6.879529, 3.270886, 8.549639], [6.275895, 7.355421, 8.543869], [8.617868, 5.651554, 8.605642], [5.184212, 0.961241, 8.560275], [6.648546, 5.25109, 6.509506], [3.160373, 0.752907, 6.610345], [5.378068, -1.058213, 6.515281], [10.596403, 5.933905, 6.575789], [7.225962, 1.355184, 6.327227], [12.583679, 5.97515, 15.919163]]}, "relaxed_by_dft_angstrom": {"symbols": ["Ag", "Ag", "Ag", "Ag", "Ag", "Ag", "Ag", "Ag", "Ag", "Ag", "Ag", "Ag", "Ag", "Ag", "Ag", "Ag", "Ag", "Ag", "Ag", "Ag", "Ag", "Ag", "Ag", "Ag", "Ag", "Ag", "Ag", "Ag", "Ag", "Ag", "Ag", "Ag", "Ag", "Ag", "Ag", "Ag", "Ag", "Ag", "Ag", "Ag", "Ag", "Ag", "Ag", "Ag", "Ag", "Ag", "Ag", "Ag", "Ag", "Ag", "Ag", "Ag", "Ag", "Ag", "Ag", "Ag", "Ag", "Ag", "Ag", "Ag", "Ag", "Ag", "Ag", "Ag", "Ag", "Ag", "Ag", "Ag", "Ag", "Ag", "Ag", "Ag", "Ag", "Ag", "Ag", "Ag", "Ag", "Ag", "Ag", "Ag", "Ag", "Ag", "Ag", "Ag", "Ag", "Ag", "Ag", "Ag", "Ag", "Ag", "Ag", "Ag", "Ag", "Ag", "Ag", "Ag", "Ag", "Ag", "Ag", "Ag", "Li"], "cell": [[8.707596, -2.902532, 0.0], [2.902532, 8.707596, 0.0], [2.322026, 1.161013, 21.199068]], "positions": [[11.019588, 4.148051, 16.934488], [5.269263, 4.299596, 17.128137], [5.40952, 7.170284, 17.104997], [2.528464, 1.539838, 17.232276], [11.130025, 1.365472, 17.243857], [12.523108, 5.752103, 19.016009], [6.727388, 5.727028, 19.232756], [9.653444, 2.873994, 19.202364], [3.917821, 2.86783, 19.242052], [3.842679, 5.794544, 19.161639], [0.044713, 0.229017, 0.005749], [8.775566, 0.230887, 0.026258], [8.792991, 3.147563, 0.027265], [5.308164, 4.300099, 21.244589], [2.946938, 6.049017, 0.014295], [1.514197, 1.693173, 2.07738], [10.261054, 1.655067, 2.073243], [10.209578, 4.59966, 2.103411], [4.403987, 4.544769, 2.115714], [7.302006, 1.659889, 2.031881], [2.945978, 3.021357, 4.306097], [2.927, 6.053098, 4.119279], [11.769085, 6.053493, 4.138988], [8.705956, 0.235152, 4.058549], [8.774019, 3.032321, 4.027542], [4.288703, 6.85082, 14.606248], [9.520851, -0.336495, 14.895325], [8.938192, 3.405726, 14.746474], [11.265746, 1.835589, 14.59255], [4.821474, 3.004666, 14.714617], [9.189818, 1.514604, 12.639047], [2.789321, 2.662694, 12.667061], [10.914915, 3.883134, 12.642526], [4.599194, 4.954914, 12.59995], [12.662784, 6.194055, 12.817368], [11.230002, 1.836827, 10.613861], [4.852686, 2.988343, 10.57646], [4.262141, 7.073434, 10.643402], [9.486818, -0.510089, 10.616808], [8.912127, 3.576479, 10.591019], [4.557488, 5.081324, 8.523423], [1.068645, 0.369252, 8.55757], [9.1889, 1.541496, 8.539198], [2.801185, 2.734835, 8.605639], [10.990041, 3.875663, 8.571331], [9.554618, -0.556687, 6.501943], [8.968353, 3.659727, 6.618715], [2.47614, 4.749452, 6.516169], [4.787281, 3.030333, 6.579437], [4.319954, 7.159834, 6.331472], [5.365362, 1.305412, 16.965351], [10.920541, 7.403037, 17.100674], [8.326042, 1.514352, 17.082352], [8.137712, 4.354084, 17.18065], [8.161748, 7.14372, 17.231637], [6.751076, 2.820298, 19.154055], [9.615564, -0.05468, 19.189751], [6.741318, 8.668519, 19.195238], [9.686864, 5.742062, 19.163787], [6.708531, -0.011286, 19.201796], [5.877268, 3.130338, 0.035259], [5.870003, 6.022664, 0.032263], [2.972893, 0.231286, 0.068731], [11.103323, 7.180787, 21.199962], [5.865707, 0.221477, 0.037621], [7.329507, 4.589757, 2.07901], [7.361185, 7.442609, 2.075423], [4.411681, 1.695488, 2.110296], [7.303634, -1.269118, 2.104269], [4.383615, 7.463365, 2.02831], [8.7519, 5.920419, 4.308709], [5.831438, 0.242562, 4.115866], [5.965481, 3.149603, 4.143124], [5.804336, 6.043466, 4.063246], [2.967333, 0.131947, 4.015843], [7.090823, 1.2404, 14.657439], [6.704179, 5.339644, 14.872601], [3.218809, 0.623721, 14.727592], [8.339307, 7.701617, 14.604062], [10.392589, 5.838245, 14.738224], [6.288944, 7.332634, 12.649804], [8.567627, 5.585988, 12.63036], [5.136879, 0.993672, 12.601318], [7.495874, -0.803716, 12.677402], [6.895328, 3.299665, 12.680609], [5.433539, -1.05401, 10.612537], [10.663222, 5.91166, 10.623944], [7.18865, 1.25265, 10.612125], [6.577835, 5.318519, 10.577758], [3.085531, 0.664973, 10.614129], [7.473081, -0.728891, 8.523219], [6.879529, 3.270886, 8.549639], [6.275895, 7.355421, 8.543869], [8.617868, 5.651554, 8.605642], [5.184212, 0.961241, 8.560275], [6.648546, 5.25109, 6.509506], [3.160373, 0.752907, 6.610345], [5.378068, -1.058213, 6.515281], [10.596403, 5.933905, 6.575789], [7.225962, 1.355184, 6.327227], [12.583679, 5.97515, 15.919163]]}}], "run_times": ["r²SCAN equation of state in the DFT code (1 atoms): 14 s on 16 vCPUs (Intel Xeon).", "vibrations with the learned potential PET-OMat (108 atoms): 63 s on 16 vCPUs (Intel Xeon).", "search for sites, and vibrations, with the learned potential PET-OMat, 4 runs (88 to 108 atoms): 107 to 170 s each on 16 vCPUs (AMD EPYC, Intel Xeon).", "r²SCAN relaxation, 16 runs (88 to 108 atoms): 91 to 629 s each on 16 vCPUs (AMD EPYC, Intel Xeon).", "search for the boundary's structure with the learned potential PET-OMat, 3 runs (88 to 100 atoms): 48 to 56 s each on 16 vCPUs (Intel Xeon)."]}